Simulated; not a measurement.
{"series": "N in place of an atom near conductors' faces", "what_changes": "the face and the site", "about": "These values are gathered from the members' own records, and the series may have further members that aren't given here. A pair of members is compared in the methods that have both. The methods disagree on it if two put it in opposite orders, each by more than any stated margin, and it's otherwise too close to tell if one is within that margin. Signs are counted likewise. A percentage is null where the mean size is within the margin. Agreement between methods doesn't show that they're right.", "quantities": [{"quantity": "the formation energy at the inner site, in eV", "methods_and_checks": ["Plane-wave PAW DFT in VASP 6.6.1, with its usual datasets at 450 eV. rev-vdW-DF2 made the structures, from the proposals of the learned potential PET-MAD. RPBE, BEEF-vdW and r²SCAN+rVV10 are single points on those, with all lengths scaled to each one's own lattice. The face is an ideal one, in a small cell with no other defect, and energies are electronic unless they say otherwise. The outer site is that element's outermost, and the inner one the deepest that was calculated on the same sublattice, each with its depth under the face's outermost atoms. B, C, N, O, P, S, the halogens, Ga, As, In and Sb are counted from their hydrides less H2, H from H2, Mn from its free atom, and the rest from their solids. Our check against measurements, mostly quoted ones, had only lone atoms in pure metals, with no halogen and only two on a lattice site. It added the interstitials' zero-point energies. For the deepest H's energy against the enthalpy of solution in the bulk, in 14 cases (H), rev-vdW-DF2 was off by a mean 0.11 eV (24% of their mean size), and by 21% in the changes between them, which met our mark. The first figure is 42% in RPBE, 52% in BEEF-vdW and 23% in r²SCAN+rVV10. For the face's state against the deepest, beside the enthalpy of segregation, in 15 cases (C, S, Si and H), rev-vdW-DF2 was off by a mean 0.29 eV (23% of their mean size), and by 56% in the changes between them, which missed our mark. The first figure is 25% in RPBE, 25% in BEEF-vdW and 30% in r²SCAN+rVV10. Those on a lattice site were off by 0.70 eV (50%) and 0.75 eV (79%), against measurements that we had marked beforehand as weak."], "members": [{"member": "Al at 0.0 and 4.2 Å in NiAl(110)", "note": "At 0.0 Å the guest lies 2.3 Å off the site, beside or over the vacancy, rather than in it. At 4.2 Å the guest lies 2.1 Å off the site, beside or over the vacancy, rather than in it. The state at 2.1 Å isn't the lowest that was found. A structure with the guest over 2.4 Å from the site lies 0.81 eV lower, in rev-vdW-DF2 on the structures' mesh, and such structures weren't sought for themselves.", "rev-vdW-DF2": 4.18, "RPBE": 4.58, "BEEF-vdW": 4.44, "r²SCAN+rVV10": 4.73}, {"member": "Al at 0.0 and 4.2 Å in RuAl(110)", "note": "At 0.0 Å the guest lies 1.3 Å off the site, beside or over the vacancy, rather than in it. At 4.2 Å the guest lies 1.3 Å off the site, beside or over the vacancy, rather than in it. The state at 0.0 Å isn't the lowest that was found. A structure with the guest over 2.4 Å from the site lies 0.43 eV lower, in rev-vdW-DF2 on the structures' mesh, and such structures weren't sought for themselves. The state at 2.1 Å isn't the lowest that was found. A structure with one of the film's atoms moved by over 1.5 Å lies 1.06 eV lower, in rev-vdW-DF2 on the structures' mesh, and such structures weren't sought for themselves.", "rev-vdW-DF2": 4.42, "RPBE": 4.84, "BEEF-vdW": 4.72, "r²SCAN+rVV10": 4.84}, {"member": "Al at 0.0 and 4.3 Å in RhAl(110)", "note": "At 0.0 Å the guest lies 1.4 Å off the site, beside or over the vacancy, rather than in it. At 4.3 Å the guest lies 1.5 Å off the site, beside or over the vacancy, rather than in it. The state at 0.0 Å isn't the lowest that was found. A structure with the guest over 2.4 Å from the site lies 0.34 eV lower, in rev-vdW-DF2 on the structures' mesh, and such structures weren't sought for themselves.", "rev-vdW-DF2": 5.68, "RPBE": 6.03, "BEEF-vdW": 5.85, "r²SCAN+rVV10": 6.17}, {"member": "Al at 0.0 and 4.4 Å in IrAl(110)", "note": "At 0.0 Å the guest lies 1.5 Å off the site, beside or over the vacancy, rather than in it. At 4.4 Å the guest lies 1.6 Å off the site, beside or over the vacancy, rather than in it. The state at 0.0 Å isn't the lowest that was found. A structure with the guest over 2.4 Å from the site lies 0.13 eV lower, in rev-vdW-DF2 on the structures' mesh, and such structures weren't sought for themselves.", "rev-vdW-DF2": 5.96, "RPBE": 6.34, "BEEF-vdW": 6.13, "r²SCAN+rVV10": 6.48}, {"member": "Al at 0.0 and 4.7 Å in Al(111)", "note": "At 0.0 Å the guest lies 1.7 Å off the site, beside or over the vacancy, rather than in it. At 4.7 Å the guest lies 2.3 Å off the site, beside or over the vacancy, rather than in it. The state at 0.0 Å isn't the lowest that was found. A structure with whole planes of the film slid sideways lies 0.60 eV lower, in rev-vdW-DF2 on the structures' mesh, and such structures weren't sought for themselves. The state at 2.4 Å isn't the lowest that was found. A structure with one of the film's atoms moved by over 1.5 Å lies 0.71 eV lower, in rev-vdW-DF2 on the structures' mesh, and such structures weren't sought for themselves.", "rev-vdW-DF2": 0.8}, {"member": "Al at 0.0 and 4.7 Å in θ-CuAl₂(001)", "note": "At 0.0 Å the guest lies 1.7 Å off the site, beside or over the vacancy, rather than in it. At 4.7 Å the guest lies 1.7 Å off the site, beside or over the vacancy, rather than in it. The state at 2.3 Å isn't the lowest that was found. A structure with one of the film's atoms moved by over 1.5 Å lies 0.61 eV lower, in rev-vdW-DF2 on the structures' mesh, and such structures weren't sought for themselves. The state at 4.7 Å isn't the lowest that was found. A structure with one of the film's atoms moved by over 1.5 Å lies 0.09 eV lower, in rev-vdW-DF2 on the structures' mesh, and such structures weren't sought for themselves."}, {"member": "Al at 0.0 and 4.9 Å in Al₃Sc(111)", "note": "At 0.0 Å the guest lies 2.3 Å off the site, beside or over the vacancy, rather than in it. At 4.9 Å the guest lies 2.3 Å off the site, beside or over the vacancy, rather than in it."}, {"member": "Al at 0.0 and 5.3 Å in Al₃Ta(110)", "note": "At 0.0 Å the guest lies 1.7 Å off the site, beside or over the vacancy, rather than in it. At 5.3 Å the guest lies 2.3 Å off the site, beside or over the vacancy, rather than in it. The state at 1.1 Å isn't the lowest that was found. A structure with one of the film's atoms moved by over 1.5 Å lies 0.53 eV lower, in rev-vdW-DF2 on the structures' mesh, and such structures weren't sought for themselves.", "rev-vdW-DF2": 2.22, "RPBE": 2.75, "BEEF-vdW": 2.66, "r²SCAN+rVV10": 2.68}, {"member": "Al at 0.0 and 5.4 Å in Al₃Ti(110)", "note": "At 0.0 Å the guest lies 1.6 Å off the site, beside or over the vacancy, rather than in it. At 5.4 Å the guest lies 2.4 Å off the site, beside or over the vacancy, rather than in it. The state at 1.1 Å isn't the lowest that was found. A structure with one of the film's atoms moved by over 1.5 Å lies 0.19 eV lower, in rev-vdW-DF2 on the structures' mesh, and such structures weren't sought for themselves.", "RPBE": 1.86, "BEEF-vdW": 1.73, "r²SCAN+rVV10": 1.59}, {"member": "Al at 0.0 and 5.5 Å in γ-TiAl(110)", "note": "At 0.0 Å the guest lies 1.0 Å off the site, beside or over the vacancy, rather than in it. At 5.5 Å the guest lies 2.2 Å off the site, beside or over the vacancy, rather than in it. The state at 2.7 Å isn't the lowest that was found. A structure with one of the film's atoms moved by over 1.5 Å lies 0.65 eV lower, in rev-vdW-DF2 on the structures' mesh, and such structures weren't sought for themselves."}, {"member": "Al at 0.0 and 5.7 Å in NiAl(100)", "note": "At 0.0 Å the guest lies 1.1 Å off the site, beside or over the vacancy, rather than in it. At 5.7 Å the guest lies 2.3 Å off the site, beside or over the vacancy, rather than in it. The clean slab may be a magnet, as its test with spin gave no usable energy. The state at 0.0 Å isn't the lowest that was found. A structure with the guest over 2.4 Å from the site lies 2.20 eV lower, in rev-vdW-DF2 on the structures' mesh, and such structures weren't sought for themselves. The state at 2.9 Å may be a magnet, as its test with spin gave no usable energy. The state at 2.9 Å has one of the film's atoms 1.4 Å off its site, so its energy includes that rearrangement. The state at 2.9 Å isn't the lowest that was found. A structure with one of the film's atoms moved by over 1.5 Å lies 0.85 eV lower, in rev-vdW-DF2 on the structures' mesh, and such structures weren't sought for themselves. The state at 5.7 Å may be a magnet, as its test with spin gave no usable energy.", "rev-vdW-DF2": 4.15, "RPBE": 4.54, "BEEF-vdW": 4.45, "r²SCAN+rVV10": 4.79}, {"member": "Al at 0.0 and 5.8 Å in RuAl(100)", "note": "At 0.0 Å the guest lies 1.0 Å off the site, beside or over the vacancy, rather than in it. At 5.8 Å the guest lies 1.3 Å off the site, beside or over the vacancy, rather than in it.", "rev-vdW-DF2": 4.55, "RPBE": 4.95, "BEEF-vdW": 4.84, "r²SCAN+rVV10": 4.97}, {"member": "Co at 0.0 and 4.0 Å in Co(0001)", "note": "At 0.0 Å the guest lies 1.0 Å off the site, beside or over the vacancy, rather than in it. At 4.0 Å the guest lies 1.6 Å off the site, beside or over the vacancy, rather than in it. The state at 0.0 Å isn't the lowest that was found. A structure with the guest over 2.4 Å from the site lies 0.43 eV lower, in rev-vdW-DF2 on the structures' mesh, and such structures weren't sought for themselves.", "rev-vdW-DF2": 2.69, "RPBE": 3.06, "BEEF-vdW": 3.01, "r²SCAN+rVV10": 3.12}, {"member": "Co at 0.1 and 4.3 Å in CoSi(100)", "note": "At 0.1 Å the guest lies 2.3 Å off the site, beside or over the vacancy, rather than in it. At 4.3 Å the guest lies 1.1 Å off the site, beside or over the vacancy, rather than in it. The clean slab may be a magnet, as its test with spin gave no usable energy. The state at 0.9 Å isn't the lowest that was found. A structure with the guest over 2.4 Å from the site lies 1.22 eV lower, in rev-vdW-DF2 on the structures' mesh, and such structures weren't sought for themselves.", "rev-vdW-DF2": 3.86, "RPBE": 4.34, "BEEF-vdW": 4.16, "r²SCAN+rVV10": 4.1}, {"member": "Cu at 0.0 and 3.7 Å in Cu(110)", "note": "At 0.0 Å the guest lies 1.3 Å off the site, beside or over the vacancy, rather than in it. At 3.7 Å the guest lies 1.7 Å off the site, beside or over the vacancy, rather than in it. The state at 1.2 Å isn't the lowest that was found. A structure with one of the film's atoms moved by over 1.5 Å lies 0.14 eV lower, in rev-vdW-DF2 on the structures' mesh, and such structures weren't sought for themselves. The state at 2.5 Å isn't the lowest that was found. A structure with one of the film's atoms moved by over 1.5 Å lies 0.69 eV lower, in rev-vdW-DF2 on the structures' mesh, and such structures weren't sought for themselves.", "rev-vdW-DF2": 3.49, "RPBE": 3.81, "BEEF-vdW": 3.6, "r²SCAN+rVV10": 3.72}, {"member": "Cu at 0.0 and 4.1 Å in Cu(111)", "note": "At 0.0 Å the guest lies 1.0 Å off the site, beside or over the vacancy, rather than in it. At 4.1 Å the guest lies 1.7 Å off the site, beside or over the vacancy, rather than in it.", "rev-vdW-DF2": 3.45, "RPBE": 3.76, "BEEF-vdW": 3.55, "r²SCAN+rVV10": 3.69}, {"member": "Cu at 0.0 and 5.4 Å in Cu(100)", "note": "At 0.0 Å the guest lies 1.9 Å off the site, beside or over the vacancy, rather than in it. At 5.4 Å the guest lies 1.7 Å off the site, beside or over the vacancy, rather than in it.", "rev-vdW-DF2": 3.47, "RPBE": 3.77, "BEEF-vdW": 3.57, "r²SCAN+rVV10": 3.71}, {"member": "Cu at 1.0 and 3.5 Å in θ-CuAl₂(001)", "note": "At 1.0 Å the guest lies 1.3 Å off the site, beside or over the vacancy, rather than in it. At 3.5 Å the guest lies 2.3 Å off the site, beside or over the vacancy, rather than in it. The state at 1.0 Å isn't the lowest that was found. A structure with one of the film's atoms moved by over 1.5 Å lies 0.06 eV lower, in rev-vdW-DF2 on the structures' mesh, and such structures weren't sought for themselves. The state at 3.5 Å isn't the lowest that was found. A structure with the guest over 2.4 Å from the site lies 0.45 eV lower, in rev-vdW-DF2 on the structures' mesh, and such structures weren't sought for themselves.", "RPBE": 1.6, "BEEF-vdW": 1.25, "r²SCAN+rVV10": 1.25}, {"member": "Ir at 0.0 and 3.8 Å in Ir(100)", "note": "At 0.0 Å the guest lies 2.3 Å off the site, beside or over the vacancy, rather than in it. At 3.8 Å the guest lies 1.0 Å off the site, beside or over the vacancy, rather than in it.", "rev-vdW-DF2": 4.72, "RPBE": 4.93, "BEEF-vdW": 4.73, "r²SCAN+rVV10": 4.94}, {"member": "Ir at 0.0 and 4.4 Å in Ir(111)", "note": "At 0.0 Å the guest lies 2.2 Å off the site, beside or over the vacancy, rather than in it. At 4.4 Å the guest lies 1.0 Å off the site, beside or over the vacancy, rather than in it. The state at 0.0 Å isn't the lowest that was found. A structure with the guest over 2.4 Å from the site lies 0.16 eV lower, in rev-vdW-DF2 on the structures' mesh, and such structures weren't sought for themselves.", "rev-vdW-DF2": 4.51, "RPBE": 4.73, "BEEF-vdW": 4.54, "r²SCAN+rVV10": 4.71}, {"member": "Ir at 0.0 and 4.6 Å in Ir(211)", "note": "At 0.0 Å the guest lies 2.2 Å off the site, beside or over the vacancy, rather than in it. At 4.6 Å the guest lies 1.0 Å off the site, beside or over the vacancy, rather than in it. The state at 0.7 Å isn't the lowest that was found. The state at 2.2 Å isn't the lowest that was found. A structure with the guest over 2.4 Å from the site lies 2.43 eV lower, in rev-vdW-DF2 on the structures' mesh, and such structures weren't sought for themselves.", "rev-vdW-DF2": 4.52, "RPBE": 4.75, "BEEF-vdW": 4.55, "r²SCAN+rVV10": 4.73}, {"member": "Ir at 0.3 and 4.4 Å in IrAl(110)", "note": "At 0.3 Å the guest lies 1.3 Å off the site, beside or over the vacancy, rather than in it. At 4.4 Å the guest lies 1.3 Å off the site, beside or over the vacancy, rather than in it.", "rev-vdW-DF2": 3.63, "RPBE": 4.14, "BEEF-vdW": 3.94, "r²SCAN+rVV10": 4.15}, {"member": "Ir at 0.6 and 3.5 Å in IrSi(011)", "note": "At 0.6 Å the guest lies 1.1 Å off the site, beside or over the vacancy, rather than in it. At 3.5 Å the guest lies 1.2 Å off the site, beside or over the vacancy, rather than in it. The state at 0.8 Å may be a magnet, as its test with spin gave no usable energy. The state at 3.5 Å has a whole plane of the film shifted sideways by 0.3 Å, so its energy may depend on the slab's size.", "rev-vdW-DF2": 2.39, "RPBE": 2.93, "BEEF-vdW": 2.81, "r²SCAN+rVV10": 2.76}, {"member": "Mo at 0.0 and 4.0 Å in Mo(321)", "note": "At 0.0 Å the guest lies 1.4 Å off the site, beside or over the vacancy, rather than in it. At 4.0 Å the guest lies 1.5 Å off the site, beside or over the vacancy, rather than in it. The state at 0.0 Å isn't the lowest that was found. A structure with the guest over 2.4 Å from the site lies 0.27 eV lower, in rev-vdW-DF2 on the structures' mesh, and such structures weren't sought for themselves. The state at 0.7 Å isn't the lowest that was found. A structure with the guest over 2.4 Å from the site lies 0.10 eV lower, in rev-vdW-DF2 on the structures' mesh, and such structures weren't sought for themselves. The state at 2.3 Å has one of the film's atoms 1.5 Å off its site, so its energy includes that rearrangement.", "rev-vdW-DF2": 2.21, "RPBE": 2.72, "BEEF-vdW": 2.59, "r²SCAN+rVV10": 2.6}, {"member": "Mo at 0.0 and 4.4 Å in Mo(110)", "note": "At 0.0 Å the guest lies 1.4 Å off the site, beside or over the vacancy, rather than in it. At 4.4 Å the guest lies 1.3 Å off the site, beside or over the vacancy, rather than in it. The state at 0.0 Å isn't the lowest that was found. A structure with the guest over 2.4 Å from the site lies 0.30 eV lower, in rev-vdW-DF2 on the structures' mesh, and such structures weren't sought for themselves.", "rev-vdW-DF2": 2.19, "RPBE": 2.67, "BEEF-vdW": 2.55, "r²SCAN+rVV10": 2.6}, {"member": "Mo at 0.0 and 4.6 Å in Mo(100)", "note": "At 0.0 Å the guest lies 1.1 Å off the site, beside or over the vacancy, rather than in it. At 4.6 Å the guest lies 1.5 Å off the site, beside or over the vacancy, rather than in it. The state at 0.0 Å isn't the lowest that was found. A structure with the guest over 2.4 Å from the site lies 0.69 eV lower, in rev-vdW-DF2 on the structures' mesh, and such structures weren't sought for themselves. The state at 1.4 Å isn't the lowest that was found. A structure with one of the film's atoms moved by over 1.5 Å lies 0.79 eV lower, in rev-vdW-DF2 on the structures' mesh, and such structures weren't sought for themselves.", "rev-vdW-DF2": 2.24, "RPBE": 2.76, "BEEF-vdW": 2.65, "r²SCAN+rVV10": 2.72}, {"member": "Mo at 0.0 and 5.2 Å in Mo(111)", "note": "At 0.0 Å the guest lies 1.1 Å off the site, beside or over the vacancy, rather than in it. At 5.2 Å the guest lies 1.4 Å off the site, beside or over the vacancy, rather than in it. The state at 2.5 Å isn't the lowest that was found. A structure with one of the film's atoms moved by over 1.5 Å lies 0.92 eV lower, in rev-vdW-DF2 on the structures' mesh, and such structures weren't sought for themselves.", "rev-vdW-DF2": 2.36, "RPBE": 2.84, "BEEF-vdW": 2.71, "r²SCAN+rVV10": 2.75}, {"member": "Mo at 0.1 and 4.6 Å in tetragonal MoSi₂(110)", "note": "At 0.1 Å the guest lies 1.4 Å off the site, beside or over the vacancy, rather than in it. At 4.6 Å the guest lies 1.3 Å off the site, beside or over the vacancy, rather than in it. The state at 0.1 Å isn't the lowest that was found. A structure with the guest over 2.4 Å from the site lies 1.36 eV lower, in rev-vdW-DF2 on the structures' mesh, and such structures weren't sought for themselves. The state at 2.3 Å isn't the lowest that was found. A structure with the guest over 2.4 Å from the site lies 1.27 eV lower, in rev-vdW-DF2 on the structures' mesh, and such structures weren't sought for themselves.", "rev-vdW-DF2": 4.86, "RPBE": 5.41, "BEEF-vdW": 5.3, "r²SCAN+rVV10": 5.45}, {"member": "Mo at 1.1 and 5.0 Å in tetragonal MoSi₂(112)", "note": "At 1.1 Å the guest lies 1.6 Å off the site, beside or over the vacancy, rather than in it. At 5.0 Å the guest lies 1.3 Å off the site, beside or over the vacancy, rather than in it.", "rev-vdW-DF2": 4.78, "RPBE": 5.32, "BEEF-vdW": 5.22, "r²SCAN+rVV10": 5.31}, {"member": "Mo at 1.2 and 4.6 Å in hexagonal MoSi₂(10-11)", "note": "At 1.2 Å the guest lies 2.3 Å off the site, beside or over the vacancy, rather than in it. At 4.6 Å the guest lies 1.3 Å off the site, beside or over the vacancy, rather than in it. The state at 1.7 Å isn't the lowest that was found. A structure with one of the film's atoms moved by over 1.5 Å lies 0.06 eV lower, in rev-vdW-DF2 on the structures' mesh, and such structures weren't sought for themselves. The state at 2.4 Å isn't the lowest that was found. A structure with the guest over 2.4 Å from the site lies 0.64 eV lower, in rev-vdW-DF2 on the structures' mesh, and such structures weren't sought for themselves.", "rev-vdW-DF2": 4.25, "RPBE": 4.8, "BEEF-vdW": 4.68, "r²SCAN+rVV10": 4.71}, {"member": "Nb at 0.0 and 4.6 Å in Nb(110)", "note": "At 0.0 Å the guest lies 1.4 Å off the site, beside or over the vacancy, rather than in it. At 4.6 Å the guest lies 1.6 Å off the site, beside or over the vacancy, rather than in it. The state at 2.2 Å isn't the lowest that was found. A structure with one of the film's atoms moved by over 1.5 Å lies 1.63 eV lower, in rev-vdW-DF2 on the structures' mesh, and such structures weren't sought for themselves.", "r²SCAN+rVV10": 0.7}, {"member": "Nb at 0.7 and 4.1 Å in NbSi₂(10-12)", "note": "At 0.7 Å the guest lies 1.5 Å off the site, beside or over the vacancy, rather than in it. At 4.1 Å the guest lies 1.5 Å off the site, beside or over the vacancy, rather than in it. The state at 0.7 Å isn't the lowest that was found. A structure with one of the film's atoms moved by over 1.5 Å lies 0.78 eV lower, in rev-vdW-DF2 on the structures' mesh, and such structures weren't sought for themselves.", "rev-vdW-DF2": 4.96, "RPBE": 5.42, "BEEF-vdW": 5.28, "r²SCAN+rVV10": 5.39}, {"member": "Ni at 0.0 and 4.0 Å in Ni(111)", "note": "At 0.0 Å the guest lies 1.1 Å off the site, beside or over the vacancy, rather than in it. At 4.0 Å the guest lies 1.7 Å off the site, beside or over the vacancy, rather than in it. The state at 0.0 Å isn't the lowest that was found. A structure with the guest over 2.4 Å from the site lies 0.22 eV lower, in rev-vdW-DF2 on the structures' mesh, and such structures weren't sought for themselves.", "rev-vdW-DF2": 2.61, "RPBE": 2.98, "BEEF-vdW": 2.87, "r²SCAN+rVV10": 3.03}, {"member": "Ni at 0.1 and 5.0 Å in NiSi(010)", "note": "At 0.1 Å the guest lies 2.1 Å off the site, beside or over the vacancy, rather than in it. At 5.0 Å the guest lies 1.1 Å off the site, beside or over the vacancy, rather than in it.", "rev-vdW-DF2": 2.7, "RPBE": 3.23, "BEEF-vdW": 3.0, "r²SCAN+rVV10": 2.93}, {"member": "Ni at 0.2 and 4.2 Å in NiAl(110)", "note": "At 0.2 Å the guest lies 1.4 Å off the site, beside or over the vacancy, rather than in it. At 4.2 Å the guest lies 1.3 Å off the site, beside or over the vacancy, rather than in it. The state at 2.1 Å isn't the lowest that was found. A structure with the guest over 2.4 Å from the site lies 0.42 eV lower, in rev-vdW-DF2 on the structures' mesh, and such structures weren't sought for themselves.", "rev-vdW-DF2": 2.06, "RPBE": 2.66, "BEEF-vdW": 2.46, "r²SCAN+rVV10": 2.36}, {"member": "Ni at 0.3 and 4.0 Å in NiSi(111)", "note": "At 0.3 Å the guest lies 1.4 Å off the site, beside or over the vacancy, rather than in it. At 4.0 Å the guest lies 1.1 Å off the site, beside or over the vacancy, rather than in it.", "rev-vdW-DF2": 2.29, "RPBE": 2.84, "BEEF-vdW": 2.61, "r²SCAN+rVV10": 2.46}, {"member": "Ni at 0.7 and 3.8 Å in NiSi₂(111)", "note": "At 0.7 Å the guest lies 1.5 Å off the site, beside or over the vacancy, rather than in it. At 3.8 Å the guest lies 1.6 Å off the site, beside or over the vacancy, rather than in it. The state at 3.8 Å has a whole plane of the film shifted sideways by 0.3 Å, so its energy may depend on the slab's size.", "rev-vdW-DF2": 2.98, "RPBE": 3.5, "BEEF-vdW": 3.09, "r²SCAN+rVV10": 3.64}, {"member": "Ni at 1.4 and 4.3 Å in NiAl(100)", "note": "At 1.4 Å the guest lies 1.9 Å off the site, beside or over the vacancy, rather than in it. At 4.3 Å the guest lies 1.5 Å off the site, beside or over the vacancy, rather than in it. The clean slab may be a magnet, as its test with spin gave no usable energy.", "rev-vdW-DF2": 2.04, "RPBE": 2.62, "BEEF-vdW": 2.44, "r²SCAN+rVV10": 2.38}, {"member": "Pt at 0.0 and 4.6 Å in Pt(111)", "note": "At 0.0 Å the guest lies 2.2 Å off the site, beside or over the vacancy, rather than in it. At 4.6 Å the guest lies 1.2 Å off the site, beside or over the vacancy, rather than in it. The state at 0.0 Å isn't the lowest that was found. A structure with one of the film's atoms moved by over 1.5 Å lies 0.64 eV lower, in rev-vdW-DF2 on the structures' mesh, and such structures weren't sought for themselves. The state at 2.3 Å isn't the lowest that was found. A structure with the guest over 2.4 Å from the site lies 1.49 eV lower, in rev-vdW-DF2 on the structures' mesh, and such structures weren't sought for themselves.", "rev-vdW-DF2": 3.31, "RPBE": 3.44, "BEEF-vdW": 3.29, "r²SCAN+rVV10": 3.34}, {"member": "Pt at 1.0 and 4.0 Å in PtSi(011)", "note": "At 1.0 Å the guest lies 1.9 Å off the site, beside or over the vacancy, rather than in it. At 4.0 Å the guest lies 1.2 Å off the site, beside or over the vacancy, rather than in it.", "rev-vdW-DF2": 2.03, "RPBE": 2.53, "BEEF-vdW": 2.16, "r²SCAN+rVV10": 2.23}, {"member": "Rh at 0.0 and 3.7 Å in Rh(100)", "note": "At 0.0 Å the guest lies 2.0 Å off the site, beside or over the vacancy, rather than in it. At 3.7 Å the guest lies 1.9 Å off the site, beside or over the vacancy, rather than in it.", "rev-vdW-DF2": 3.6, "RPBE": 3.75, "BEEF-vdW": 3.66, "r²SCAN+rVV10": 3.78}, {"member": "Rh at 0.0 and 4.3 Å in Rh(111)", "note": "At 0.0 Å the guest lies 2.2 Å off the site, beside or over the vacancy, rather than in it. At 4.3 Å the guest lies 1.9 Å off the site, beside or over the vacancy, rather than in it. The state at 0.0 Å isn't the lowest that was found. A structure with the guest over 2.4 Å from the site lies 0.67 eV lower, in rev-vdW-DF2 on the structures' mesh, and such structures weren't sought for themselves.", "rev-vdW-DF2": 3.71, "RPBE": 3.88, "BEEF-vdW": 3.74, "r²SCAN+rVV10": 3.9}, {"member": "Rh at 0.0 and 4.5 Å in Rh(211)", "note": "At 0.0 Å the guest lies 1.9 Å off the site, beside or over the vacancy, rather than in it. At 4.5 Å the guest lies 2.0 Å off the site, beside or over the vacancy, rather than in it. The state at 0.0 Å isn't the lowest that was found. A structure with the guest over 2.4 Å from the site lies 0.18 eV lower, in rev-vdW-DF2 on the structures' mesh, and such structures weren't sought for themselves. The state at 0.7 Å isn't the lowest that was found. A structure with one of the film's atoms moved by over 1.5 Å lies 1.57 eV lower, in rev-vdW-DF2 on the structures' mesh, and such structures weren't sought for themselves. The state at 2.2 Å isn't the lowest that was found. A structure with one of the film's atoms moved by over 1.5 Å lies 0.25 eV lower, in rev-vdW-DF2 on the structures' mesh, and such structures weren't sought for themselves.", "rev-vdW-DF2": 3.54, "RPBE": 3.71, "BEEF-vdW": 3.57, "r²SCAN+rVV10": 3.69}, {"member": "Rh at 0.0 and 5.2 Å in Rh(110)", "note": "At 0.0 Å the guest lies 2.1 Å off the site, beside or over the vacancy, rather than in it. At 5.2 Å the guest lies 1.8 Å off the site, beside or over the vacancy, rather than in it. The state at 0.0 Å isn't the lowest that was found. A structure with the guest over 2.4 Å from the site lies 0.31 eV lower, in rev-vdW-DF2 on the structures' mesh, and such structures weren't sought for themselves. The state at 1.2 Å isn't the lowest that was found. A structure with one of the film's atoms moved by over 1.5 Å lies 0.77 eV lower, in rev-vdW-DF2 on the structures' mesh, and such structures weren't sought for themselves.", "rev-vdW-DF2": 3.39, "RPBE": 3.55, "BEEF-vdW": 3.42, "r²SCAN+rVV10": 3.54}, {"member": "Rh at 0.2 and 4.3 Å in RhAl(110)", "note": "At 0.2 Å the guest lies 1.3 Å off the site, beside or over the vacancy, rather than in it. At 4.3 Å the guest lies 1.3 Å off the site, beside or over the vacancy, rather than in it. The state at 0.2 Å isn't the lowest that was found. A structure with the guest over 2.4 Å from the site lies 0.30 eV lower, in rev-vdW-DF2 on the structures' mesh, and such structures weren't sought for themselves. The state at 2.3 Å isn't the lowest that was found. A structure with the guest over 2.4 Å from the site lies 0.90 eV lower, in rev-vdW-DF2 on the structures' mesh, and such structures weren't sought for themselves.", "rev-vdW-DF2": 3.93, "RPBE": 4.44, "BEEF-vdW": 4.22, "r²SCAN+rVV10": 4.42}, {"member": "Rh at 0.5 and 3.3 Å in MnP-type RhSi(011)", "note": "At 0.5 Å the guest lies 1.1 Å off the site, beside or over the vacancy, rather than in it. At 3.3 Å the guest lies 1.1 Å off the site, beside or over the vacancy, rather than in it.", "rev-vdW-DF2": 3.18, "RPBE": 3.74, "BEEF-vdW": 3.52, "r²SCAN+rVV10": 3.58}, {"member": "Ru at 0.0 and 3.9 Å in Ru(10-15)", "note": "At 0.0 Å the guest lies 0.9 Å off the site, beside or over the vacancy, rather than in it. At 3.9 Å the guest lies 2.0 Å off the site, beside or over the vacancy, rather than in it. The state at 0.8 Å isn't the lowest that was found.", "rev-vdW-DF2": 3.63, "RPBE": 3.87, "BEEF-vdW": 3.76, "r²SCAN+rVV10": 3.78}, {"member": "Ru at 0.0 and 4.2 Å in Ru(0001)", "note": "At 0.0 Å the guest lies 2.3 Å off the site, beside or over the vacancy, rather than in it. At 4.2 Å the guest lies 1.7 Å off the site, beside or over the vacancy, rather than in it. The state at 0.0 Å isn't the lowest that was found. A structure with the guest over 2.4 Å from the site lies 0.57 eV lower, in rev-vdW-DF2 on the structures' mesh, and such structures weren't sought for themselves.", "rev-vdW-DF2": 4.09, "RPBE": 4.33, "BEEF-vdW": 4.2, "r²SCAN+rVV10": 4.31}, {"member": "Ru at 0.0 and 4.2 Å in RuAl(110)", "note": "At 0.0 Å the guest lies 2.2 Å off the site, beside or over the vacancy, rather than in it. At 4.2 Å the guest lies 2.1 Å off the site, beside or over the vacancy, rather than in it.", "rev-vdW-DF2": 2.6, "RPBE": 3.11, "BEEF-vdW": 3.05, "r²SCAN+rVV10": 2.95}, {"member": "Ru at 0.0 and 4.4 Å in Ru(10-11)", "note": "At 0.0 Å the guest lies 1.9 Å off the site, beside or over the vacancy, rather than in it. At 4.4 Å the guest lies 1.7 Å off the site, beside or over the vacancy, rather than in it.", "rev-vdW-DF2": 4.07, "RPBE": 4.3, "BEEF-vdW": 4.17, "r²SCAN+rVV10": 4.27}, {"member": "Ru at 0.0 and 4.6 Å in Ru(10-10)", "note": "At 0.0 Å the guest lies 2.1 Å off the site, beside or over the vacancy, rather than in it. At 4.6 Å the guest lies 1.0 Å off the site, beside or over the vacancy, rather than in it. The state at 0.0 Å isn't the lowest that was found. A structure with the guest over 2.4 Å from the site lies 0.32 eV lower, in rev-vdW-DF2 on the structures' mesh, and such structures weren't sought for themselves. The state at 0.7 Å isn't the lowest that was found. A structure with the guest over 2.4 Å from the site lies 0.05 eV lower, in rev-vdW-DF2 on the structures' mesh, and such structures weren't sought for themselves.", "rev-vdW-DF2": 4.04, "RPBE": 4.31, "BEEF-vdW": 4.12, "r²SCAN+rVV10": 4.27}, {"member": "Ru at 1.3 and 4.3 Å in RuAl(100)", "note": "At 1.3 Å the guest lies 1.9 Å off the site, beside or over the vacancy, rather than in it. At 4.3 Å the guest lies 2.2 Å off the site, beside or over the vacancy, rather than in it.", "rev-vdW-DF2": 2.79, "RPBE": 3.3, "BEEF-vdW": 3.22, "r²SCAN+rVV10": 3.15}, {"member": "Sc at 0.0 and 4.8 Å in ScSi(010)", "note": "At 0.0 Å the guest lies 1.9 Å off the site, beside or over the vacancy, rather than in it. At 4.8 Å the guest lies 2.2 Å off the site, beside or over the vacancy, rather than in it. The state at 0.0 Å isn't the lowest that was found. A structure with the guest over 2.4 Å from the site lies 0.60 eV lower, in rev-vdW-DF2 on the structures' mesh, and such structures weren't sought for themselves. The state at 4.8 Å may be a magnet, as its test with spin gave no usable energy. The state at 4.8 Å isn't the lowest that was found. A structure with the guest over 2.4 Å from the site lies 0.23 eV lower, in rev-vdW-DF2 on the structures' mesh, and such structures weren't sought for themselves.", "rev-vdW-DF2": 3.58, "RPBE": 3.88, "BEEF-vdW": 3.76, "r²SCAN+rVV10": 3.85}, {"member": "Sc at 0.2 and 4.9 Å in Al₃Sc(111)", "note": "At 0.2 Å the guest lies 2.0 Å off the site, beside or over the vacancy, rather than in it. At 4.9 Å the guest lies 2.0 Å off the site, beside or over the vacancy, rather than in it. The state at 0.2 Å may be a magnet, as its test with spin gave no usable energy. The state at 0.2 Å isn't the lowest that was found. A structure with one of the film's atoms moved by over 1.5 Å lies 0.39 eV lower, in rev-vdW-DF2 on the structures' mesh, and such structures weren't sought for themselves.", "rev-vdW-DF2": 2.23, "RPBE": 2.7, "BEEF-vdW": 2.55, "r²SCAN+rVV10": 2.55}, {"member": "Si at 0.0 and 4.1 Å in NbSi₂(10-12)", "note": "At 0.0 Å the guest lies 1.6 Å off the site, beside or over the vacancy, rather than in it. At 4.1 Å the guest lies 1.2 Å off the site, beside or over the vacancy, rather than in it.", "rev-vdW-DF2": 2.99, "RPBE": 3.45, "BEEF-vdW": 3.28, "r²SCAN+rVV10": 3.24}, {"member": "Si at 0.0 and 4.2 Å in MnP-type RhSi(011)", "note": "At 0.0 Å the guest lies 1.0 Å off the site, beside or over the vacancy, rather than in it. At 4.2 Å the guest lies 0.9 Å off the site, beside or over the vacancy, rather than in it. The state at 0.0 Å isn't the lowest that was found. A structure with the guest over 2.4 Å from the site lies 0.47 eV lower, in rev-vdW-DF2 on the structures' mesh, and such structures weren't sought for themselves. The state at 2.6 Å has a whole plane of the film shifted sideways by 0.3 Å, so its energy may depend on the slab's size.", "rev-vdW-DF2": 4.64, "RPBE": 4.92, "BEEF-vdW": 4.54, "r²SCAN+rVV10": 4.81}, {"member": "Si at 0.0 and 4.2 Å in TaSi₂(10-12)", "note": "At 0.0 Å the guest lies 1.6 Å off the site, beside or over the vacancy, rather than in it. At 4.2 Å the guest lies 1.2 Å off the site, beside or over the vacancy, rather than in it.", "rev-vdW-DF2": 2.91, "RPBE": 3.36, "BEEF-vdW": 3.21, "r²SCAN+rVV10": 3.17}, {"member": "Si at 0.0 and 4.4 Å in C54-TiSi₂(111)", "note": "At 0.0 Å the guest lies 1.1 Å off the site, beside or over the vacancy, rather than in it. At 4.4 Å the guest lies 1.2 Å off the site, beside or over the vacancy, rather than in it. The state at 0.6 Å isn't the lowest that was found. A structure with one of the film's atoms moved by over 1.5 Å lies 0.42 eV lower, in rev-vdW-DF2 on the structures' mesh, and such structures weren't sought for themselves. The state at 3.1 Å has one of the film's atoms 1.2 Å off its site, so its energy includes that rearrangement. The state at 4.4 Å isn't the lowest that was found. A structure with one of the film's atoms moved by over 1.5 Å lies 0.63 eV lower, in rev-vdW-DF2 on the structures' mesh, and such structures weren't sought for themselves.", "rev-vdW-DF2": 2.41, "RPBE": 2.86, "BEEF-vdW": 2.7, "r²SCAN+rVV10": 2.61}, {"member": "Si at 0.0 and 4.4 Å in CoSi(100)", "note": "At 0.0 Å the guest lies 1.0 Å off the site, beside or over the vacancy, rather than in it. The clean slab may be a magnet, as its test with spin gave no usable energy. The state at 3.0 Å may be a magnet, as its test with spin gave no usable energy.", "rev-vdW-DF2": 4.27, "RPBE": 4.73, "BEEF-vdW": 4.58, "r²SCAN+rVV10": 4.79}, {"member": "Si at 0.0 and 4.4 Å in tetragonal MoSi₂(112)", "note": "At 0.0 Å the guest lies 1.4 Å off the site, beside or over the vacancy, rather than in it. At 4.4 Å the guest lies 0.9 Å off the site, beside or over the vacancy, rather than in it. The state at 0.5 Å isn't the lowest that was found. A structure with one of the film's atoms moved by over 1.5 Å lies 1.40 eV lower, in rev-vdW-DF2 on the structures' mesh, and such structures weren't sought for themselves. The state at 2.5 Å isn't the lowest that was found. A structure with one of the film's atoms moved by over 1.5 Å lies 0.66 eV lower, in rev-vdW-DF2 on the structures' mesh, and such structures weren't sought for themselves.", "rev-vdW-DF2": 3.81, "RPBE": 4.34, "BEEF-vdW": 4.11, "r²SCAN+rVV10": 4.17}, {"member": "Si at 0.0 and 4.4 Å in tetragonal WSi₂(112)", "note": "At 0.0 Å the guest lies 2.1 Å off the site, beside or over the vacancy, rather than in it. At 4.4 Å the guest lies 2.1 Å off the site, beside or over the vacancy, rather than in it. The state at 2.5 Å isn't the lowest that was found. A structure with one of the film's atoms moved by over 1.5 Å lies 0.76 eV lower, in rev-vdW-DF2 on the structures' mesh, and such structures weren't sought for themselves.", "rev-vdW-DF2": 3.92, "RPBE": 4.4, "BEEF-vdW": 4.23, "r²SCAN+rVV10": 4.3}, {"member": "Si at 0.0 and 4.5 Å in IrSi(011)", "note": "At 4.5 Å the guest lies 0.9 Å off the site, beside or over the vacancy, rather than in it.", "rev-vdW-DF2": 5.09, "RPBE": 5.48, "BEEF-vdW": 5.19, "r²SCAN+rVV10": 5.51}, {"member": "Si at 0.0 and 4.5 Å in hexagonal MoSi₂(10-11)", "note": "At 0.0 Å the guest lies 1.6 Å off the site, beside or over the vacancy, rather than in it. At 4.5 Å the guest lies 1.1 Å off the site, beside or over the vacancy, rather than in it. The state at 0.6 Å isn't the lowest that was found.", "rev-vdW-DF2": 3.53, "RPBE": 4.05, "BEEF-vdW": 3.9, "r²SCAN+rVV10": 3.94}, {"member": "Si at 0.0 and 4.5 Å in tetragonal MoSi₂(110)", "note": "At 0.0 Å the guest lies 1.1 Å off the site, beside or over the vacancy, rather than in it. At 4.5 Å the guest lies 0.9 Å off the site, beside or over the vacancy, rather than in it.", "rev-vdW-DF2": 3.82, "RPBE": 4.36, "BEEF-vdW": 4.14, "r²SCAN+rVV10": 4.22}, {"member": "Si at 0.0 and 4.6 Å in C54-TiSi₂(131)", "note": "At 0.0 Å the guest lies 1.8 Å off the site, beside or over the vacancy, rather than in it. At 4.6 Å the guest lies 1.2 Å off the site, beside or over the vacancy, rather than in it. The state at 0.0 Å isn't the lowest that was found. A structure with one of the film's atoms moved by over 1.5 Å lies 0.18 eV lower, in rev-vdW-DF2 on the structures' mesh, and such structures weren't sought for themselves. The state at 0.5 Å isn't the lowest that was found. A structure with one of the film's atoms moved by over 1.5 Å lies 0.40 eV lower, in rev-vdW-DF2 on the structures' mesh, and such structures weren't sought for themselves.", "rev-vdW-DF2": 2.54, "RPBE": 2.98, "BEEF-vdW": 2.82, "r²SCAN+rVV10": 2.74}, {"member": "Si at 0.0 and 4.6 Å in NiSi₂(111)", "note": "At 0.0 Å the guest lies 0.9 Å off the site, beside or over the vacancy, rather than in it. At 4.6 Å the guest lies 1.2 Å off the site, beside or over the vacancy, rather than in it. The state at 1.4 Å isn't the lowest that was found. A structure with one of the film's atoms moved by over 1.5 Å lies 0.41 eV lower, in rev-vdW-DF2 on the structures' mesh, and such structures weren't sought for themselves.", "rev-vdW-DF2": 2.84, "RPBE": 3.29, "BEEF-vdW": 2.97, "r²SCAN+rVV10": 3.33}, {"member": "Si at 0.0 and 4.9 Å in NiSi(111)", "note": "At 0.0 Å the guest lies 2.4 Å off the site, beside or over the vacancy, rather than in it. The state at 2.5 Å isn't the lowest that was found. A structure with the guest over 2.4 Å from the site lies 0.58 eV lower, in rev-vdW-DF2 on the structures' mesh, and such structures weren't sought for themselves.", "rev-vdW-DF2": 3.84, "RPBE": 4.1, "BEEF-vdW": 3.78, "r²SCAN+rVV10": 4.04}, {"member": "Si at 0.0 and 5.0 Å in NiSi(010)", "note": "At 0.0 Å the guest lies 2.2 Å off the site, beside or over the vacancy, rather than in it. The state at 0.0 Å has one of the film's atoms 1.2 Å off its site, so its energy includes that rearrangement. The state at 0.0 Å isn't the lowest that was found. A structure with one of the film's atoms moved by over 1.5 Å lies 0.32 eV lower, in rev-vdW-DF2 on the structures' mesh, and such structures weren't sought for themselves. The state at 1.6 Å isn't the lowest that was found. A structure with one of the film's atoms moved by over 1.5 Å lies 0.33 eV lower, in rev-vdW-DF2 on the structures' mesh, and such structures weren't sought for themselves.", "rev-vdW-DF2": 3.72, "RPBE": 4.02, "BEEF-vdW": 3.7, "r²SCAN+rVV10": 3.92}, {"member": "Si at 0.0 and 5.0 Å in TiSi(210)", "rev-vdW-DF2": 1.2, "RPBE": 1.82, "BEEF-vdW": 1.61, "r²SCAN+rVV10": 1.54}, {"member": "Si at 0.0 and 5.1 Å in PtSi(011)", "note": "At 0.0 Å the guest lies 2.2 Å off the site, beside or over the vacancy, rather than in it. At 5.1 Å the guest lies 2.2 Å off the site, beside or over the vacancy, rather than in it. The state at 1.9 Å isn't the lowest that was found. A structure with one of the film's atoms moved by over 1.5 Å lies 0.90 eV lower, in rev-vdW-DF2 on the structures' mesh, and such structures weren't sought for themselves. The state at 3.1 Å has one of the film's atoms 1.3 Å off its site, so its energy includes that rearrangement. The state at 3.1 Å isn't the lowest that was found. A structure with the guest over 2.4 Å from the site lies 0.32 eV lower, in rev-vdW-DF2 on the structures' mesh, and such structures weren't sought for themselves. The state at 5.1 Å has a whole plane of the film shifted sideways by 0.3 Å, so its energy may depend on the slab's size.", "rev-vdW-DF2": 3.4, "RPBE": 3.57, "BEEF-vdW": 3.14, "r²SCAN+rVV10": 3.47}, {"member": "Si at 0.0 and 5.1 Å in Ti₅Si₃(0001)", "rev-vdW-DF2": 1.64, "RPBE": 2.34, "BEEF-vdW": 1.96, "r²SCAN+rVV10": 1.97}, {"member": "Si at 0.0 and 5.4 Å in C49-TiSi₂(021)", "note": "At 0.0 Å the guest lies 2.0 Å off the site, beside or over the vacancy, rather than in it. At 5.4 Å the guest lies 1.9 Å off the site, beside or over the vacancy, rather than in it.", "rev-vdW-DF2": 2.26, "RPBE": 2.65, "BEEF-vdW": 2.54, "r²SCAN+rVV10": 2.39}, {"member": "Si at 0.0 and 5.6 Å in ZrSi₂(021)", "note": "At 0.0 Å the guest lies 2.1 Å off the site, beside or over the vacancy, rather than in it.", "rev-vdW-DF2": 2.26, "RPBE": 2.72, "BEEF-vdW": 2.43, "r²SCAN+rVV10": 2.43}, {"member": "Si at 0.4 and 5.4 Å in ScSi(010)", "note": "At 0.4 Å the guest lies 1.5 Å off the site, beside or over the vacancy, rather than in it. At 5.4 Å the guest lies 0.9 Å off the site, beside or over the vacancy, rather than in it. The state at 0.4 Å may be a magnet, as its test with spin gave no usable energy. The state at 0.4 Å has one of the film's atoms 1.5 Å off its site, so its energy includes that rearrangement. The state at 2.1 Å may be a magnet, as its test with spin gave no usable energy.", "rev-vdW-DF2": 1.56, "RPBE": 2.08, "BEEF-vdW": 1.78, "r²SCAN+rVV10": 1.77}, {"member": "Ta at 0.0 and 4.6 Å in Ta(110)", "note": "At 0.0 Å the guest lies 1.8 Å off the site, beside or over the vacancy, rather than in it. At 4.6 Å the guest lies 1.6 Å off the site, beside or over the vacancy, rather than in it. The state at 2.2 Å isn't the lowest that was found. A structure with one of the film's atoms moved by over 1.5 Å lies 1.45 eV lower, in rev-vdW-DF2 on the structures' mesh, and such structures weren't sought for themselves."}, {"member": "Ta at 0.6 and 3.7 Å in ε-TaN(10-11)", "note": "At 0.6 Å the guest lies 2.1 Å off the site, beside or over the vacancy, rather than in it. At 3.7 Å the guest lies 1.9 Å off the site, beside or over the vacancy, rather than in it. The state at 0.6 Å isn't the lowest that was found. A structure with the guest over 2.4 Å from the site lies 1.99 eV lower, in rev-vdW-DF2 on the structures' mesh, and such structures weren't sought for themselves. The state at 0.9 Å isn't the lowest that was found. A structure with one of the film's atoms moved by over 1.5 Å lies 1.76 eV lower, in rev-vdW-DF2 on the structures' mesh, and such structures weren't sought for themselves. The state at 3.7 Å isn't the lowest that was found. A structure with one of the film's atoms moved by over 1.5 Å lies 2.69 eV lower, in rev-vdW-DF2 on the structures' mesh, and such structures weren't sought for themselves.", "rev-vdW-DF2": 6.82, "RPBE": 6.68, "BEEF-vdW": 6.52, "r²SCAN+rVV10": 7.18}, {"member": "Ta at 0.8 and 4.2 Å in TaSi₂(10-12)", "note": "At 0.8 Å the guest lies 1.6 Å off the site, beside or over the vacancy, rather than in it. At 4.2 Å the guest lies 1.4 Å off the site, beside or over the vacancy, rather than in it. The state at 0.8 Å has one of the film's atoms 1.4 Å off its site, so its energy includes that rearrangement. The state at 0.8 Å isn't the lowest that was found. A structure with one of the film's atoms moved by over 1.5 Å lies 0.74 eV lower, in rev-vdW-DF2 on the structures' mesh, and such structures weren't sought for themselves.", "rev-vdW-DF2": 4.77, "RPBE": 5.26, "BEEF-vdW": 5.15, "r²SCAN+rVV10": 5.28}, {"member": "Ta at 1.3 and 4.0 Å in Al₃Ta(110)", "note": "At 1.3 Å the guest lies 2.0 Å off the site, beside or over the vacancy, rather than in it. At 4.0 Å the guest lies 1.6 Å off the site, beside or over the vacancy, rather than in it.", "rev-vdW-DF2": 1.94, "RPBE": 2.49, "BEEF-vdW": 2.33, "r²SCAN+rVV10": 2.44}, {"member": "Ti at 0.0 and 4.5 Å in Ti(0001)", "note": "At 0.0 Å the guest lies 1.9 Å off the site, beside or over the vacancy, rather than in it. At 4.5 Å the guest lies 2.1 Å off the site, beside or over the vacancy, rather than in it. The clean slab is 0.02 eV lower with spin in rev-vdW-DF2, with a moment of 5.1 μB. Every method's energy includes that gain, and the structure wasn't relaxed with it. The state at 2.2 Å isn't the lowest that was found. A structure with one of the film's atoms moved by over 1.5 Å lies 1.89 eV lower, in rev-vdW-DF2 on the structures' mesh, and such structures weren't sought for themselves.", "RPBE": -0.06}, {"member": "Ti at 0.0 and 4.6 Å in C54-TiSi₂(131)", "note": "At 0.0 Å the guest lies 1.3 Å off the site, beside or over the vacancy, rather than in it. At 4.6 Å the guest lies 1.4 Å off the site, beside or over the vacancy, rather than in it. The state at 0.0 Å isn't the lowest that was found. A structure with the guest over 2.4 Å from the site lies 0.49 eV lower, in rev-vdW-DF2 on the structures' mesh, and such structures weren't sought for themselves. The state at 0.6 Å isn't the lowest that was found. A structure with the guest over 2.4 Å from the site lies 0.66 eV lower, in rev-vdW-DF2 on the structures' mesh, and such structures weren't sought for themselves.", "rev-vdW-DF2": 4.22, "RPBE": 4.6, "BEEF-vdW": 4.46, "r²SCAN+rVV10": 4.54}, {"member": "Ti at 0.2 and 4.2 Å in TiN(100)", "note": "At 0.2 Å the guest lies 1.2 Å off the site, beside or over the vacancy, rather than in it. At 4.2 Å the guest lies 1.3 Å off the site, beside or over the vacancy, rather than in it. The state at 0.2 Å isn't the lowest that was found. A structure with the guest over 2.4 Å from the site lies 1.47 eV lower, in rev-vdW-DF2 on the structures' mesh, and such structures weren't sought for themselves. The state at 4.2 Å may be a magnet, as its test with spin gave no usable energy.", "rev-vdW-DF2": 7.72, "RPBE": 7.5, "BEEF-vdW": 7.33, "r²SCAN+rVV10": 7.68}, {"member": "Ti at 0.2 and 5.1 Å in Ti₅Si₃(0001)", "note": "At 0.2 Å the guest lies 2.3 Å off the site, beside or over the vacancy, rather than in it. At 5.1 Å the guest lies 2.4 Å off the site, beside or over the vacancy, rather than in it. The state at 1.1 Å wasn't fully relaxed, and has a force of 0.05 eV/Å. The state at 1.1 Å has a whole plane of the film shifted sideways by 0.3 Å, so its energy may depend on the slab's size."}, {"member": "Ti at 0.4 and 5.1 Å in TiSi(210)", "note": "At 0.4 Å the guest lies 1.6 Å off the site, beside or over the vacancy, rather than in it. At 5.1 Å the guest lies 1.7 Å off the site, beside or over the vacancy, rather than in it.", "rev-vdW-DF2": 3.7, "RPBE": 4.23, "BEEF-vdW": 4.08, "r²SCAN+rVV10": 4.19}, {"member": "Ti at 1.0 and 4.5 Å in C49-TiSi₂(021)", "note": "At 1.0 Å the guest lies 2.3 Å off the site, beside or over the vacancy, rather than in it. At 4.5 Å the guest lies 1.8 Å off the site, beside or over the vacancy, rather than in it. The state at 1.0 Å isn't the lowest that was found. A structure with one of the film's atoms moved by over 1.5 Å lies 0.06 eV lower, in rev-vdW-DF2 on the structures' mesh, and such structures weren't sought for themselves. The state at 1.3 Å has one of the film's atoms 1.3 Å off its site, so its energy includes that rearrangement.", "rev-vdW-DF2": 3.7, "RPBE": 4.08, "BEEF-vdW": 3.97, "r²SCAN+rVV10": 4.0}, {"member": "Ti at 1.0 and 4.7 Å in C54-TiSi₂(111)", "note": "At 1.0 Å the guest lies 2.2 Å off the site, beside or over the vacancy, rather than in it. At 4.7 Å the guest lies 1.8 Å off the site, beside or over the vacancy, rather than in it. The state at 1.8 Å isn't the lowest that was found. A structure with the guest over 2.4 Å from the site lies 1.57 eV lower, in rev-vdW-DF2 on the structures' mesh, and such structures weren't sought for themselves.", "rev-vdW-DF2": 4.25, "RPBE": 4.64, "BEEF-vdW": 4.57, "r²SCAN+rVV10": 4.58}, {"member": "Ti at 1.3 and 4.0 Å in Al₃Ti(110)", "note": "At 1.3 Å the guest lies 1.9 Å off the site, beside or over the vacancy, rather than in it. At 4.0 Å the guest lies 1.8 Å off the site, beside or over the vacancy, rather than in it. The state at 1.3 Å isn't the lowest that was found. A structure with one of the film's atoms moved by over 1.5 Å lies 0.23 eV lower, in rev-vdW-DF2 on the structures' mesh, and such structures weren't sought for themselves.", "rev-vdW-DF2": 2.06, "RPBE": 2.61, "BEEF-vdW": 2.46, "r²SCAN+rVV10": 2.47}, {"member": "Ti at 1.3 and 4.2 Å in γ-TiAl(110)", "note": "At 1.3 Å the guest lies 1.9 Å off the site, beside or over the vacancy, rather than in it. At 4.2 Å the guest lies 1.9 Å off the site, beside or over the vacancy, rather than in it."}, {"member": "W at 0.0 and 4.4 Å in W(110)", "note": "At 0.0 Å the guest lies 1.4 Å off the site, beside or over the vacancy, rather than in it. At 4.4 Å the guest lies 1.4 Å off the site, beside or over the vacancy, rather than in it. The state at 0.0 Å isn't the lowest that was found. A structure with the guest over 2.4 Å from the site lies 0.60 eV lower, in rev-vdW-DF2 on the structures' mesh, and such structures weren't sought for themselves.", "rev-vdW-DF2": 2.82, "RPBE": 3.31, "BEEF-vdW": 3.22, "r²SCAN+rVV10": 3.31}, {"member": "W at 0.0 and 4.6 Å in W(100)", "note": "At 0.0 Å the guest lies 1.1 Å off the site, beside or over the vacancy, rather than in it. At 4.6 Å the guest lies 1.5 Å off the site, beside or over the vacancy, rather than in it. The state at 0.0 Å isn't the lowest that was found. A structure with the guest over 2.4 Å from the site lies 1.02 eV lower, in rev-vdW-DF2 on the structures' mesh, and such structures weren't sought for themselves. The state at 1.5 Å isn't the lowest that was found. A structure with one of the film's atoms moved by over 1.5 Å lies 1.54 eV lower, in rev-vdW-DF2 on the structures' mesh, and such structures weren't sought for themselves.", "rev-vdW-DF2": 2.78, "RPBE": 3.29, "BEEF-vdW": 3.23, "r²SCAN+rVV10": 3.29}, {"member": "W at 1.2 and 5.1 Å in tetragonal WSi₂(112)", "note": "At 1.2 Å the guest lies 1.6 Å off the site, beside or over the vacancy, rather than in it. At 5.1 Å the guest lies 1.2 Å off the site, beside or over the vacancy, rather than in it. The state at 3.1 Å isn't the lowest that was found. A structure with one of the film's atoms moved by over 1.5 Å lies 0.05 eV lower, in rev-vdW-DF2 on the structures' mesh, and such structures weren't sought for themselves.", "rev-vdW-DF2": 4.31, "RPBE": 4.83, "BEEF-vdW": 4.73, "r²SCAN+rVV10": 4.77}, {"member": "Zr at 1.1 and 4.6 Å in ZrSi₂(021)", "note": "At 1.1 Å the guest lies 2.4 Å off the site, beside or over the vacancy, rather than in it. At 4.6 Å the guest lies 1.8 Å off the site, beside or over the vacancy, rather than in it. The state at 1.1 Å isn't the lowest that was found. A structure with one of the film's atoms moved by over 1.5 Å lies 0.33 eV lower, in rev-vdW-DF2 on the structures' mesh, and such structures weren't sought for themselves.", "rev-vdW-DF2": 4.42, "RPBE": 4.77, "BEEF-vdW": 4.63, "r²SCAN+rVV10": 4.75}]}, {"quantity": "the energy at the outer site over that at the inner, in eV", "methods_and_checks": ["Plane-wave PAW DFT in VASP 6.6.1, with its usual datasets at 450 eV. rev-vdW-DF2 made the structures, from the proposals of the learned potential PET-MAD. RPBE, BEEF-vdW and r²SCAN+rVV10 are single points on those, with all lengths scaled to each one's own lattice. The face is an ideal one, in a small cell with no other defect, and energies are electronic unless they say otherwise. The outer site is that element's outermost, and the inner one the deepest that was calculated on the same sublattice, each with its depth under the face's outermost atoms. B, C, N, O, P, S, the halogens, Ga, As, In and Sb are counted from their hydrides less H2, H from H2, Mn from its free atom, and the rest from their solids. Our check against measurements, mostly quoted ones, had only lone atoms in pure metals, with no halogen and only two on a lattice site. It added the interstitials' zero-point energies. For the deepest H's energy against the enthalpy of solution in the bulk, in 14 cases (H), rev-vdW-DF2 was off by a mean 0.11 eV (24% of their mean size), and by 21% in the changes between them, which met our mark. The first figure is 42% in RPBE, 52% in BEEF-vdW and 23% in r²SCAN+rVV10. For the face's state against the deepest, beside the enthalpy of segregation, in 15 cases (C, S, Si and H), rev-vdW-DF2 was off by a mean 0.29 eV (23% of their mean size), and by 56% in the changes between them, which missed our mark. The first figure is 25% in RPBE, 25% in BEEF-vdW and 30% in r²SCAN+rVV10. Those on a lattice site were off by 0.70 eV (50%) and 0.75 eV (79%), against measurements that we had marked beforehand as weak."], "members": [{"member": "Al at 0.0 and 4.2 Å in NiAl(110)", "note": "At 0.0 Å the guest lies 2.3 Å off the site, beside or over the vacancy, rather than in it. At 4.2 Å the guest lies 2.1 Å off the site, beside or over the vacancy, rather than in it. The state at 2.1 Å isn't the lowest that was found. A structure with the guest over 2.4 Å from the site lies 0.81 eV lower, in rev-vdW-DF2 on the structures' mesh, and such structures weren't sought for themselves.", "rev-vdW-DF2": -1.41, "RPBE": -1.55, "BEEF-vdW": -1.57, "r²SCAN+rVV10": -1.58}, {"member": "Al at 0.0 and 4.2 Å in RuAl(110)", "note": "At 0.0 Å the guest lies 1.3 Å off the site, beside or over the vacancy, rather than in it. At 4.2 Å the guest lies 1.3 Å off the site, beside or over the vacancy, rather than in it. The state at 0.0 Å isn't the lowest that was found. A structure with the guest over 2.4 Å from the site lies 0.43 eV lower, in rev-vdW-DF2 on the structures' mesh, and such structures weren't sought for themselves. The state at 2.1 Å isn't the lowest that was found. A structure with one of the film's atoms moved by over 1.5 Å lies 1.06 eV lower, in rev-vdW-DF2 on the structures' mesh, and such structures weren't sought for themselves.", "rev-vdW-DF2": -1.31, "RPBE": -1.39, "BEEF-vdW": -1.47, "r²SCAN+rVV10": -1.39}, {"member": "Al at 0.0 and 4.3 Å in RhAl(110)", "note": "At 0.0 Å the guest lies 1.4 Å off the site, beside or over the vacancy, rather than in it. At 4.3 Å the guest lies 1.5 Å off the site, beside or over the vacancy, rather than in it. The state at 0.0 Å isn't the lowest that was found. A structure with the guest over 2.4 Å from the site lies 0.34 eV lower, in rev-vdW-DF2 on the structures' mesh, and such structures weren't sought for themselves.", "RPBE": -1.36, "BEEF-vdW": -1.42}, {"member": "Al at 0.0 and 4.4 Å in IrAl(110)", "note": "At 0.0 Å the guest lies 1.5 Å off the site, beside or over the vacancy, rather than in it. At 4.4 Å the guest lies 1.6 Å off the site, beside or over the vacancy, rather than in it. The state at 0.0 Å isn't the lowest that was found. A structure with the guest over 2.4 Å from the site lies 0.13 eV lower, in rev-vdW-DF2 on the structures' mesh, and such structures weren't sought for themselves.", "rev-vdW-DF2": -1.44, "RPBE": -1.61, "BEEF-vdW": -1.66, "r²SCAN+rVV10": -1.65}, {"member": "Al at 0.0 and 4.7 Å in Al(111)", "note": "At 0.0 Å the guest lies 1.7 Å off the site, beside or over the vacancy, rather than in it. At 4.7 Å the guest lies 2.3 Å off the site, beside or over the vacancy, rather than in it. The state at 0.0 Å isn't the lowest that was found. A structure with whole planes of the film slid sideways lies 0.60 eV lower, in rev-vdW-DF2 on the structures' mesh, and such structures weren't sought for themselves. The state at 2.4 Å isn't the lowest that was found. A structure with one of the film's atoms moved by over 1.5 Å lies 0.71 eV lower, in rev-vdW-DF2 on the structures' mesh, and such structures weren't sought for themselves.", "rev-vdW-DF2": -0.04, "RPBE": -0.01, "BEEF-vdW": -0.16, "r²SCAN+rVV10": 0.05}, {"member": "Al at 0.0 and 4.7 Å in θ-CuAl₂(001)", "note": "At 0.0 Å the guest lies 1.7 Å off the site, beside or over the vacancy, rather than in it. At 4.7 Å the guest lies 1.7 Å off the site, beside or over the vacancy, rather than in it. The state at 2.3 Å isn't the lowest that was found. A structure with one of the film's atoms moved by over 1.5 Å lies 0.61 eV lower, in rev-vdW-DF2 on the structures' mesh, and such structures weren't sought for themselves. The state at 4.7 Å isn't the lowest that was found. A structure with one of the film's atoms moved by over 1.5 Å lies 0.09 eV lower, in rev-vdW-DF2 on the structures' mesh, and such structures weren't sought for themselves.", "rev-vdW-DF2": -0.42, "RPBE": -0.42, "BEEF-vdW": -0.54, "r²SCAN+rVV10": -0.39}, {"member": "Al at 0.0 and 4.9 Å in Al₃Sc(111)", "note": "At 0.0 Å the guest lies 2.3 Å off the site, beside or over the vacancy, rather than in it. At 4.9 Å the guest lies 2.3 Å off the site, beside or over the vacancy, rather than in it.", "rev-vdW-DF2": -0.51, "RPBE": -0.47, "BEEF-vdW": -0.63, "r²SCAN+rVV10": -0.61}, {"member": "Al at 0.0 and 5.3 Å in Al₃Ta(110)", "note": "At 0.0 Å the guest lies 1.7 Å off the site, beside or over the vacancy, rather than in it. At 5.3 Å the guest lies 2.3 Å off the site, beside or over the vacancy, rather than in it. The state at 1.1 Å isn't the lowest that was found. A structure with one of the film's atoms moved by over 1.5 Å lies 0.53 eV lower, in rev-vdW-DF2 on the structures' mesh, and such structures weren't sought for themselves.", "rev-vdW-DF2": -0.56, "RPBE": -0.56, "BEEF-vdW": -0.73, "r²SCAN+rVV10": -0.67}, {"member": "Al at 0.0 and 5.4 Å in Al₃Ti(110)", "note": "At 0.0 Å the guest lies 1.6 Å off the site, beside or over the vacancy, rather than in it. At 5.4 Å the guest lies 2.4 Å off the site, beside or over the vacancy, rather than in it. The state at 1.1 Å isn't the lowest that was found. A structure with one of the film's atoms moved by over 1.5 Å lies 0.19 eV lower, in rev-vdW-DF2 on the structures' mesh, and such structures weren't sought for themselves.", "rev-vdW-DF2": -0.2, "RPBE": -0.24, "BEEF-vdW": -0.4}, {"member": "Al at 0.0 and 5.5 Å in γ-TiAl(110)", "note": "At 0.0 Å the guest lies 1.0 Å off the site, beside or over the vacancy, rather than in it. At 5.5 Å the guest lies 2.2 Å off the site, beside or over the vacancy, rather than in it. The state at 2.7 Å isn't the lowest that was found. A structure with one of the film's atoms moved by over 1.5 Å lies 0.65 eV lower, in rev-vdW-DF2 on the structures' mesh, and such structures weren't sought for themselves.", "rev-vdW-DF2": -0.37, "RPBE": -0.36, "BEEF-vdW": -0.54, "r²SCAN+rVV10": -0.42}, {"member": "Al at 0.0 and 5.7 Å in NiAl(100)", "note": "At 0.0 Å the guest lies 1.1 Å off the site, beside or over the vacancy, rather than in it. At 5.7 Å the guest lies 2.3 Å off the site, beside or over the vacancy, rather than in it. The clean slab may be a magnet, as its test with spin gave no usable energy. The state at 0.0 Å isn't the lowest that was found. A structure with the guest over 2.4 Å from the site lies 2.20 eV lower, in rev-vdW-DF2 on the structures' mesh, and such structures weren't sought for themselves. The state at 2.9 Å may be a magnet, as its test with spin gave no usable energy. The state at 2.9 Å has one of the film's atoms 1.4 Å off its site, so its energy includes that rearrangement. The state at 2.9 Å isn't the lowest that was found. A structure with one of the film's atoms moved by over 1.5 Å lies 0.85 eV lower, in rev-vdW-DF2 on the structures' mesh, and such structures weren't sought for themselves. The state at 5.7 Å may be a magnet, as its test with spin gave no usable energy.", "rev-vdW-DF2": -1.69, "RPBE": -1.65, "BEEF-vdW": -1.78, "r²SCAN+rVV10": -2.07}, {"member": "Al at 0.0 and 5.8 Å in RuAl(100)", "note": "At 0.0 Å the guest lies 1.0 Å off the site, beside or over the vacancy, rather than in it. At 5.8 Å the guest lies 1.3 Å off the site, beside or over the vacancy, rather than in it.", "rev-vdW-DF2": -1.93, "RPBE": -1.85, "BEEF-vdW": -1.98, "r²SCAN+rVV10": -1.96}, {"member": "Co at 0.0 and 4.0 Å in Co(0001)", "note": "At 0.0 Å the guest lies 1.0 Å off the site, beside or over the vacancy, rather than in it. At 4.0 Å the guest lies 1.6 Å off the site, beside or over the vacancy, rather than in it. The state at 0.0 Å isn't the lowest that was found. A structure with the guest over 2.4 Å from the site lies 0.43 eV lower, in rev-vdW-DF2 on the structures' mesh, and such structures weren't sought for themselves.", "rev-vdW-DF2": -0.8, "BEEF-vdW": -0.88, "r²SCAN+rVV10": -0.96}, {"member": "Co at 0.1 and 4.3 Å in CoSi(100)", "note": "At 0.1 Å the guest lies 2.3 Å off the site, beside or over the vacancy, rather than in it. At 4.3 Å the guest lies 1.1 Å off the site, beside or over the vacancy, rather than in it. The clean slab may be a magnet, as its test with spin gave no usable energy. The state at 0.9 Å isn't the lowest that was found. A structure with the guest over 2.4 Å from the site lies 1.22 eV lower, in rev-vdW-DF2 on the structures' mesh, and such structures weren't sought for themselves.", "rev-vdW-DF2": -2.82, "RPBE": -2.87, "BEEF-vdW": -2.95, "r²SCAN+rVV10": -3.17}, {"member": "Cu at 0.0 and 3.7 Å in Cu(110)", "note": "At 0.0 Å the guest lies 1.3 Å off the site, beside or over the vacancy, rather than in it. At 3.7 Å the guest lies 1.7 Å off the site, beside or over the vacancy, rather than in it. The state at 1.2 Å isn't the lowest that was found. A structure with one of the film's atoms moved by over 1.5 Å lies 0.14 eV lower, in rev-vdW-DF2 on the structures' mesh, and such structures weren't sought for themselves. The state at 2.5 Å isn't the lowest that was found. A structure with one of the film's atoms moved by over 1.5 Å lies 0.69 eV lower, in rev-vdW-DF2 on the structures' mesh, and such structures weren't sought for themselves.", "rev-vdW-DF2": -1.18, "r²SCAN+rVV10": -1.31}, {"member": "Cu at 0.0 and 4.1 Å in Cu(111)", "note": "At 0.0 Å the guest lies 1.0 Å off the site, beside or over the vacancy, rather than in it. At 4.1 Å the guest lies 1.7 Å off the site, beside or over the vacancy, rather than in it.", "RPBE": -0.57, "BEEF-vdW": -0.61, "r²SCAN+rVV10": -0.74}, {"member": "Cu at 0.0 and 5.4 Å in Cu(100)", "note": "At 0.0 Å the guest lies 1.9 Å off the site, beside or over the vacancy, rather than in it. At 5.4 Å the guest lies 1.7 Å off the site, beside or over the vacancy, rather than in it.", "rev-vdW-DF2": -1.34, "RPBE": -1.29, "BEEF-vdW": -1.24, "r²SCAN+rVV10": -1.5}, {"member": "Cu at 1.0 and 3.5 Å in θ-CuAl₂(001)", "note": "At 1.0 Å the guest lies 1.3 Å off the site, beside or over the vacancy, rather than in it. At 3.5 Å the guest lies 2.3 Å off the site, beside or over the vacancy, rather than in it. The state at 1.0 Å isn't the lowest that was found. A structure with one of the film's atoms moved by over 1.5 Å lies 0.06 eV lower, in rev-vdW-DF2 on the structures' mesh, and such structures weren't sought for themselves. The state at 3.5 Å isn't the lowest that was found. A structure with the guest over 2.4 Å from the site lies 0.45 eV lower, in rev-vdW-DF2 on the structures' mesh, and such structures weren't sought for themselves.", "r²SCAN+rVV10": -1.03}, {"member": "Ir at 0.0 and 3.8 Å in Ir(100)", "note": "At 0.0 Å the guest lies 2.3 Å off the site, beside or over the vacancy, rather than in it. At 3.8 Å the guest lies 1.0 Å off the site, beside or over the vacancy, rather than in it.", "rev-vdW-DF2": -3.55, "RPBE": -3.54, "BEEF-vdW": -3.5, "r²SCAN+rVV10": -3.75}, {"member": "Ir at 0.0 and 4.4 Å in Ir(111)", "note": "At 0.0 Å the guest lies 2.2 Å off the site, beside or over the vacancy, rather than in it. At 4.4 Å the guest lies 1.0 Å off the site, beside or over the vacancy, rather than in it. The state at 0.0 Å isn't the lowest that was found. A structure with the guest over 2.4 Å from the site lies 0.16 eV lower, in rev-vdW-DF2 on the structures' mesh, and such structures weren't sought for themselves.", "rev-vdW-DF2": -2.16, "RPBE": -2.26, "BEEF-vdW": -2.24, "r²SCAN+rVV10": -2.19}, {"member": "Ir at 0.0 and 4.6 Å in Ir(211)", "note": "At 0.0 Å the guest lies 2.2 Å off the site, beside or over the vacancy, rather than in it. At 4.6 Å the guest lies 1.0 Å off the site, beside or over the vacancy, rather than in it. The state at 0.7 Å isn't the lowest that was found. The state at 2.2 Å isn't the lowest that was found. A structure with the guest over 2.4 Å from the site lies 2.43 eV lower, in rev-vdW-DF2 on the structures' mesh, and such structures weren't sought for themselves.", "rev-vdW-DF2": -3.53, "RPBE": -3.56, "BEEF-vdW": -3.51, "r²SCAN+rVV10": -3.66}, {"member": "Ir at 0.3 and 4.4 Å in IrAl(110)", "note": "At 0.3 Å the guest lies 1.3 Å off the site, beside or over the vacancy, rather than in it. At 4.4 Å the guest lies 1.3 Å off the site, beside or over the vacancy, rather than in it.", "RPBE": -0.83, "BEEF-vdW": -0.87, "r²SCAN+rVV10": -0.95}, {"member": "Ir at 0.6 and 3.5 Å in IrSi(011)", "note": "At 0.6 Å the guest lies 1.1 Å off the site, beside or over the vacancy, rather than in it. At 3.5 Å the guest lies 1.2 Å off the site, beside or over the vacancy, rather than in it. The state at 0.8 Å may be a magnet, as its test with spin gave no usable energy. The state at 3.5 Å has a whole plane of the film shifted sideways by 0.3 Å, so its energy may depend on the slab's size.", "rev-vdW-DF2": -0.25, "RPBE": -0.16, "BEEF-vdW": -0.36, "r²SCAN+rVV10": -0.25}, {"member": "Mo at 0.0 and 4.0 Å in Mo(321)", "note": "At 0.0 Å the guest lies 1.4 Å off the site, beside or over the vacancy, rather than in it. At 4.0 Å the guest lies 1.5 Å off the site, beside or over the vacancy, rather than in it. The state at 0.0 Å isn't the lowest that was found. A structure with the guest over 2.4 Å from the site lies 0.27 eV lower, in rev-vdW-DF2 on the structures' mesh, and such structures weren't sought for themselves. The state at 0.7 Å isn't the lowest that was found. A structure with the guest over 2.4 Å from the site lies 0.10 eV lower, in rev-vdW-DF2 on the structures' mesh, and such structures weren't sought for themselves. The state at 2.3 Å has one of the film's atoms 1.5 Å off its site, so its energy includes that rearrangement.", "rev-vdW-DF2": -2.67, "RPBE": -2.75, "BEEF-vdW": -2.87, "r²SCAN+rVV10": -2.97}, {"member": "Mo at 0.0 and 4.4 Å in Mo(110)", "note": "At 0.0 Å the guest lies 1.4 Å off the site, beside or over the vacancy, rather than in it. At 4.4 Å the guest lies 1.3 Å off the site, beside or over the vacancy, rather than in it. The state at 0.0 Å isn't the lowest that was found. A structure with the guest over 2.4 Å from the site lies 0.30 eV lower, in rev-vdW-DF2 on the structures' mesh, and such structures weren't sought for themselves.", "rev-vdW-DF2": -1.8, "RPBE": -1.89, "BEEF-vdW": -2.0, "r²SCAN+rVV10": -2.02}, {"member": "Mo at 0.0 and 4.6 Å in Mo(100)", "note": "At 0.0 Å the guest lies 1.1 Å off the site, beside or over the vacancy, rather than in it. At 4.6 Å the guest lies 1.5 Å off the site, beside or over the vacancy, rather than in it. The state at 0.0 Å isn't the lowest that was found. A structure with the guest over 2.4 Å from the site lies 0.69 eV lower, in rev-vdW-DF2 on the structures' mesh, and such structures weren't sought for themselves. The state at 1.4 Å isn't the lowest that was found. A structure with one of the film's atoms moved by over 1.5 Å lies 0.79 eV lower, in rev-vdW-DF2 on the structures' mesh, and such structures weren't sought for themselves.", "rev-vdW-DF2": -2.78, "RPBE": -2.76, "BEEF-vdW": -2.92, "r²SCAN+rVV10": -3.14}, {"member": "Mo at 0.0 and 5.2 Å in Mo(111)", "note": "At 0.0 Å the guest lies 1.1 Å off the site, beside or over the vacancy, rather than in it. At 5.2 Å the guest lies 1.4 Å off the site, beside or over the vacancy, rather than in it. The state at 2.5 Å isn't the lowest that was found. A structure with one of the film's atoms moved by over 1.5 Å lies 0.92 eV lower, in rev-vdW-DF2 on the structures' mesh, and such structures weren't sought for themselves.", "rev-vdW-DF2": -2.7, "RPBE": -2.71, "BEEF-vdW": -2.86, "r²SCAN+rVV10": -2.94}, {"member": "Mo at 0.1 and 4.6 Å in tetragonal MoSi₂(110)", "note": "At 0.1 Å the guest lies 1.4 Å off the site, beside or over the vacancy, rather than in it. At 4.6 Å the guest lies 1.3 Å off the site, beside or over the vacancy, rather than in it. The state at 0.1 Å isn't the lowest that was found. A structure with the guest over 2.4 Å from the site lies 1.36 eV lower, in rev-vdW-DF2 on the structures' mesh, and such structures weren't sought for themselves. The state at 2.3 Å isn't the lowest that was found. A structure with the guest over 2.4 Å from the site lies 1.27 eV lower, in rev-vdW-DF2 on the structures' mesh, and such structures weren't sought for themselves.", "rev-vdW-DF2": -2.84, "RPBE": -2.81, "BEEF-vdW": -2.97, "r²SCAN+rVV10": -3.01}, {"member": "Mo at 1.1 and 5.0 Å in tetragonal MoSi₂(112)", "note": "At 1.1 Å the guest lies 1.6 Å off the site, beside or over the vacancy, rather than in it. At 5.0 Å the guest lies 1.3 Å off the site, beside or over the vacancy, rather than in it.", "rev-vdW-DF2": -1.95, "RPBE": -1.96, "BEEF-vdW": -2.14, "r²SCAN+rVV10": -2.09}, {"member": "Mo at 1.2 and 4.6 Å in hexagonal MoSi₂(10-11)", "note": "At 1.2 Å the guest lies 2.3 Å off the site, beside or over the vacancy, rather than in it. At 4.6 Å the guest lies 1.3 Å off the site, beside or over the vacancy, rather than in it. The state at 1.7 Å isn't the lowest that was found. A structure with one of the film's atoms moved by over 1.5 Å lies 0.06 eV lower, in rev-vdW-DF2 on the structures' mesh, and such structures weren't sought for themselves. The state at 2.4 Å isn't the lowest that was found. A structure with the guest over 2.4 Å from the site lies 0.64 eV lower, in rev-vdW-DF2 on the structures' mesh, and such structures weren't sought for themselves.", "rev-vdW-DF2": -2.6, "RPBE": -2.7, "BEEF-vdW": -2.81, "r²SCAN+rVV10": -2.89}, {"member": "Nb at 0.0 and 4.6 Å in Nb(110)", "note": "At 0.0 Å the guest lies 1.4 Å off the site, beside or over the vacancy, rather than in it. At 4.6 Å the guest lies 1.6 Å off the site, beside or over the vacancy, rather than in it. The state at 2.2 Å isn't the lowest that was found. A structure with one of the film's atoms moved by over 1.5 Å lies 1.63 eV lower, in rev-vdW-DF2 on the structures' mesh, and such structures weren't sought for themselves.", "rev-vdW-DF2": -1.25, "RPBE": -1.22, "BEEF-vdW": -1.33, "r²SCAN+rVV10": -1.27}, {"member": "Nb at 0.7 and 4.1 Å in NbSi₂(10-12)", "note": "At 0.7 Å the guest lies 1.5 Å off the site, beside or over the vacancy, rather than in it. At 4.1 Å the guest lies 1.5 Å off the site, beside or over the vacancy, rather than in it. The state at 0.7 Å isn't the lowest that was found. A structure with one of the film's atoms moved by over 1.5 Å lies 0.78 eV lower, in rev-vdW-DF2 on the structures' mesh, and such structures weren't sought for themselves.", "rev-vdW-DF2": -1.88, "RPBE": -1.9, "BEEF-vdW": -2.07, "r²SCAN+rVV10": -2.02}, {"member": "Ni at 0.0 and 4.0 Å in Ni(111)", "note": "At 0.0 Å the guest lies 1.1 Å off the site, beside or over the vacancy, rather than in it. At 4.0 Å the guest lies 1.7 Å off the site, beside or over the vacancy, rather than in it. The state at 0.0 Å isn't the lowest that was found. A structure with the guest over 2.4 Å from the site lies 0.22 eV lower, in rev-vdW-DF2 on the structures' mesh, and such structures weren't sought for themselves.", "rev-vdW-DF2": -0.87, "BEEF-vdW": -0.87, "r²SCAN+rVV10": -0.94}, {"member": "Ni at 0.1 and 5.0 Å in NiSi(010)", "note": "At 0.1 Å the guest lies 2.1 Å off the site, beside or over the vacancy, rather than in it. At 5.0 Å the guest lies 1.1 Å off the site, beside or over the vacancy, rather than in it.", "rev-vdW-DF2": -1.74, "RPBE": -1.86, "BEEF-vdW": -1.94, "r²SCAN+rVV10": -1.92}, {"member": "Ni at 0.2 and 4.2 Å in NiAl(110)", "note": "At 0.2 Å the guest lies 1.4 Å off the site, beside or over the vacancy, rather than in it. At 4.2 Å the guest lies 1.3 Å off the site, beside or over the vacancy, rather than in it. The state at 2.1 Å isn't the lowest that was found. A structure with the guest over 2.4 Å from the site lies 0.42 eV lower, in rev-vdW-DF2 on the structures' mesh, and such structures weren't sought for themselves.", "r²SCAN+rVV10": -0.94}, {"member": "Ni at 0.3 and 4.0 Å in NiSi(111)", "note": "At 0.3 Å the guest lies 1.4 Å off the site, beside or over the vacancy, rather than in it. At 4.0 Å the guest lies 1.1 Å off the site, beside or over the vacancy, rather than in it.", "RPBE": -1.38, "BEEF-vdW": -1.45, "r²SCAN+rVV10": -1.31}, {"member": "Ni at 0.7 and 3.8 Å in NiSi₂(111)", "note": "At 0.7 Å the guest lies 1.5 Å off the site, beside or over the vacancy, rather than in it. At 3.8 Å the guest lies 1.6 Å off the site, beside or over the vacancy, rather than in it. The state at 3.8 Å has a whole plane of the film shifted sideways by 0.3 Å, so its energy may depend on the slab's size.", "rev-vdW-DF2": -0.37, "RPBE": -0.55, "BEEF-vdW": -0.49, "r²SCAN+rVV10": -0.56}, {"member": "Ni at 1.4 and 4.3 Å in NiAl(100)", "note": "At 1.4 Å the guest lies 1.9 Å off the site, beside or over the vacancy, rather than in it. At 4.3 Å the guest lies 1.5 Å off the site, beside or over the vacancy, rather than in it. The clean slab may be a magnet, as its test with spin gave no usable energy.", "rev-vdW-DF2": -2.23, "RPBE": -2.35, "BEEF-vdW": -2.38, "r²SCAN+rVV10": -2.68}, {"member": "Pt at 0.0 and 4.6 Å in Pt(111)", "note": "At 0.0 Å the guest lies 2.2 Å off the site, beside or over the vacancy, rather than in it. At 4.6 Å the guest lies 1.2 Å off the site, beside or over the vacancy, rather than in it. The state at 0.0 Å isn't the lowest that was found. A structure with one of the film's atoms moved by over 1.5 Å lies 0.64 eV lower, in rev-vdW-DF2 on the structures' mesh, and such structures weren't sought for themselves. The state at 2.3 Å isn't the lowest that was found. A structure with the guest over 2.4 Å from the site lies 1.49 eV lower, in rev-vdW-DF2 on the structures' mesh, and such structures weren't sought for themselves.", "rev-vdW-DF2": -0.92, "RPBE": -0.95, "BEEF-vdW": -0.93, "r²SCAN+rVV10": -0.81}, {"member": "Pt at 1.0 and 4.0 Å in PtSi(011)", "note": "At 1.0 Å the guest lies 1.9 Å off the site, beside or over the vacancy, rather than in it. At 4.0 Å the guest lies 1.2 Å off the site, beside or over the vacancy, rather than in it.", "rev-vdW-DF2": 0.09, "RPBE": -0.12, "BEEF-vdW": -0.08, "r²SCAN+rVV10": 0.01}, {"member": "Rh at 0.0 and 3.7 Å in Rh(100)", "note": "At 0.0 Å the guest lies 2.0 Å off the site, beside or over the vacancy, rather than in it. At 3.7 Å the guest lies 1.9 Å off the site, beside or over the vacancy, rather than in it.", "rev-vdW-DF2": -2.66, "RPBE": -2.52, "BEEF-vdW": -2.52, "r²SCAN+rVV10": -2.79}, {"member": "Rh at 0.0 and 4.3 Å in Rh(111)", "note": "At 0.0 Å the guest lies 2.2 Å off the site, beside or over the vacancy, rather than in it. At 4.3 Å the guest lies 1.9 Å off the site, beside or over the vacancy, rather than in it. The state at 0.0 Å isn't the lowest that was found. A structure with the guest over 2.4 Å from the site lies 0.67 eV lower, in rev-vdW-DF2 on the structures' mesh, and such structures weren't sought for themselves.", "rev-vdW-DF2": -1.61, "RPBE": -1.65, "BEEF-vdW": -1.66, "r²SCAN+rVV10": -1.64}, {"member": "Rh at 0.0 and 4.5 Å in Rh(211)", "note": "At 0.0 Å the guest lies 1.9 Å off the site, beside or over the vacancy, rather than in it. At 4.5 Å the guest lies 2.0 Å off the site, beside or over the vacancy, rather than in it. The state at 0.0 Å isn't the lowest that was found. A structure with the guest over 2.4 Å from the site lies 0.18 eV lower, in rev-vdW-DF2 on the structures' mesh, and such structures weren't sought for themselves. The state at 0.7 Å isn't the lowest that was found. A structure with one of the film's atoms moved by over 1.5 Å lies 1.57 eV lower, in rev-vdW-DF2 on the structures' mesh, and such structures weren't sought for themselves. The state at 2.2 Å isn't the lowest that was found. A structure with one of the film's atoms moved by over 1.5 Å lies 0.25 eV lower, in rev-vdW-DF2 on the structures' mesh, and such structures weren't sought for themselves.", "rev-vdW-DF2": -2.76, "RPBE": -2.54, "BEEF-vdW": -2.57, "r²SCAN+rVV10": -2.81}, {"member": "Rh at 0.0 and 5.2 Å in Rh(110)", "note": "At 0.0 Å the guest lies 2.1 Å off the site, beside or over the vacancy, rather than in it. At 5.2 Å the guest lies 1.8 Å off the site, beside or over the vacancy, rather than in it. The state at 0.0 Å isn't the lowest that was found. A structure with the guest over 2.4 Å from the site lies 0.31 eV lower, in rev-vdW-DF2 on the structures' mesh, and such structures weren't sought for themselves. The state at 1.2 Å isn't the lowest that was found. A structure with one of the film's atoms moved by over 1.5 Å lies 0.77 eV lower, in rev-vdW-DF2 on the structures' mesh, and such structures weren't sought for themselves.", "rev-vdW-DF2": -2.11, "RPBE": -1.97, "BEEF-vdW": -2.04, "r²SCAN+rVV10": -2.14}, {"member": "Rh at 0.2 and 4.3 Å in RhAl(110)", "note": "At 0.2 Å the guest lies 1.3 Å off the site, beside or over the vacancy, rather than in it. At 4.3 Å the guest lies 1.3 Å off the site, beside or over the vacancy, rather than in it. The state at 0.2 Å isn't the lowest that was found. A structure with the guest over 2.4 Å from the site lies 0.30 eV lower, in rev-vdW-DF2 on the structures' mesh, and such structures weren't sought for themselves. The state at 2.3 Å isn't the lowest that was found. A structure with the guest over 2.4 Å from the site lies 0.90 eV lower, in rev-vdW-DF2 on the structures' mesh, and such structures weren't sought for themselves.", "rev-vdW-DF2": -1.06, "RPBE": -1.04, "BEEF-vdW": -1.08}, {"member": "Rh at 0.5 and 3.3 Å in MnP-type RhSi(011)", "note": "At 0.5 Å the guest lies 1.1 Å off the site, beside or over the vacancy, rather than in it. At 3.3 Å the guest lies 1.1 Å off the site, beside or over the vacancy, rather than in it.", "rev-vdW-DF2": -0.5, "RPBE": -0.47, "r²SCAN+rVV10": -0.54}, {"member": "Ru at 0.0 and 3.9 Å in Ru(10-15)", "note": "At 0.0 Å the guest lies 0.9 Å off the site, beside or over the vacancy, rather than in it. At 3.9 Å the guest lies 2.0 Å off the site, beside or over the vacancy, rather than in it. The state at 0.8 Å isn't the lowest that was found.", "rev-vdW-DF2": -2.64, "RPBE": -2.43, "BEEF-vdW": -2.61, "r²SCAN+rVV10": -2.67}, {"member": "Ru at 0.0 and 4.2 Å in Ru(0001)", "note": "At 0.0 Å the guest lies 2.3 Å off the site, beside or over the vacancy, rather than in it. At 4.2 Å the guest lies 1.7 Å off the site, beside or over the vacancy, rather than in it. The state at 0.0 Å isn't the lowest that was found. A structure with the guest over 2.4 Å from the site lies 0.57 eV lower, in rev-vdW-DF2 on the structures' mesh, and such structures weren't sought for themselves.", "rev-vdW-DF2": -2.4, "RPBE": -2.46, "BEEF-vdW": -2.52, "r²SCAN+rVV10": -2.48}, {"member": "Ru at 0.0 and 4.2 Å in RuAl(110)", "note": "At 0.0 Å the guest lies 2.2 Å off the site, beside or over the vacancy, rather than in it. At 4.2 Å the guest lies 2.1 Å off the site, beside or over the vacancy, rather than in it.", "rev-vdW-DF2": -1.74, "RPBE": -1.62, "BEEF-vdW": -1.75, "r²SCAN+rVV10": -1.75}, {"member": "Ru at 0.0 and 4.4 Å in Ru(10-11)", "note": "At 0.0 Å the guest lies 1.9 Å off the site, beside or over the vacancy, rather than in it. At 4.4 Å the guest lies 1.7 Å off the site, beside or over the vacancy, rather than in it.", "rev-vdW-DF2": -3.18, "RPBE": -3.05, "BEEF-vdW": -3.11, "r²SCAN+rVV10": -3.27}, {"member": "Ru at 0.0 and 4.6 Å in Ru(10-10)", "note": "At 0.0 Å the guest lies 2.1 Å off the site, beside or over the vacancy, rather than in it. At 4.6 Å the guest lies 1.0 Å off the site, beside or over the vacancy, rather than in it. The state at 0.0 Å isn't the lowest that was found. A structure with the guest over 2.4 Å from the site lies 0.32 eV lower, in rev-vdW-DF2 on the structures' mesh, and such structures weren't sought for themselves. The state at 0.7 Å isn't the lowest that was found. A structure with the guest over 2.4 Å from the site lies 0.05 eV lower, in rev-vdW-DF2 on the structures' mesh, and such structures weren't sought for themselves.", "rev-vdW-DF2": -2.54, "RPBE": -2.59, "BEEF-vdW": -2.58, "r²SCAN+rVV10": -2.61}, {"member": "Ru at 1.3 and 4.3 Å in RuAl(100)", "note": "At 1.3 Å the guest lies 1.9 Å off the site, beside or over the vacancy, rather than in it. At 4.3 Å the guest lies 2.2 Å off the site, beside or over the vacancy, rather than in it.", "rev-vdW-DF2": -1.82, "RPBE": -1.83, "BEEF-vdW": -1.96, "r²SCAN+rVV10": -1.84}, {"member": "Sc at 0.0 and 4.8 Å in ScSi(010)", "note": "At 0.0 Å the guest lies 1.9 Å off the site, beside or over the vacancy, rather than in it. At 4.8 Å the guest lies 2.2 Å off the site, beside or over the vacancy, rather than in it. The state at 0.0 Å isn't the lowest that was found. A structure with the guest over 2.4 Å from the site lies 0.60 eV lower, in rev-vdW-DF2 on the structures' mesh, and such structures weren't sought for themselves. The state at 4.8 Å may be a magnet, as its test with spin gave no usable energy. The state at 4.8 Å isn't the lowest that was found. A structure with the guest over 2.4 Å from the site lies 0.23 eV lower, in rev-vdW-DF2 on the structures' mesh, and such structures weren't sought for themselves.", "rev-vdW-DF2": -1.42, "RPBE": -1.36, "BEEF-vdW": -1.44, "r²SCAN+rVV10": -1.42}, {"member": "Sc at 0.2 and 4.9 Å in Al₃Sc(111)", "note": "At 0.2 Å the guest lies 2.0 Å off the site, beside or over the vacancy, rather than in it. At 4.9 Å the guest lies 2.0 Å off the site, beside or over the vacancy, rather than in it. The state at 0.2 Å may be a magnet, as its test with spin gave no usable energy. The state at 0.2 Å isn't the lowest that was found. A structure with one of the film's atoms moved by over 1.5 Å lies 0.39 eV lower, in rev-vdW-DF2 on the structures' mesh, and such structures weren't sought for themselves.", "rev-vdW-DF2": -0.38, "RPBE": -0.26, "BEEF-vdW": -0.4, "r²SCAN+rVV10": -0.37}, {"member": "Si at 0.0 and 4.1 Å in NbSi₂(10-12)", "note": "At 0.0 Å the guest lies 1.6 Å off the site, beside or over the vacancy, rather than in it. At 4.1 Å the guest lies 1.2 Å off the site, beside or over the vacancy, rather than in it.", "rev-vdW-DF2": -1.88, "RPBE": -2.13, "BEEF-vdW": -2.22, "r²SCAN+rVV10": -2.05}, {"member": "Si at 0.0 and 4.2 Å in MnP-type RhSi(011)", "note": "At 0.0 Å the guest lies 1.0 Å off the site, beside or over the vacancy, rather than in it. At 4.2 Å the guest lies 0.9 Å off the site, beside or over the vacancy, rather than in it. The state at 0.0 Å isn't the lowest that was found. A structure with the guest over 2.4 Å from the site lies 0.47 eV lower, in rev-vdW-DF2 on the structures' mesh, and such structures weren't sought for themselves. The state at 2.6 Å has a whole plane of the film shifted sideways by 0.3 Å, so its energy may depend on the slab's size.", "rev-vdW-DF2": -1.0, "RPBE": -1.04}, {"member": "Si at 0.0 and 4.2 Å in TaSi₂(10-12)", "note": "At 0.0 Å the guest lies 1.6 Å off the site, beside or over the vacancy, rather than in it. At 4.2 Å the guest lies 1.2 Å off the site, beside or over the vacancy, rather than in it.", "rev-vdW-DF2": -1.71, "RPBE": -1.91, "BEEF-vdW": -1.98, "r²SCAN+rVV10": -1.79}, {"member": "Si at 0.0 and 4.4 Å in C54-TiSi₂(111)", "note": "At 0.0 Å the guest lies 1.1 Å off the site, beside or over the vacancy, rather than in it. At 4.4 Å the guest lies 1.2 Å off the site, beside or over the vacancy, rather than in it. The state at 0.6 Å isn't the lowest that was found. A structure with one of the film's atoms moved by over 1.5 Å lies 0.42 eV lower, in rev-vdW-DF2 on the structures' mesh, and such structures weren't sought for themselves. The state at 3.1 Å has one of the film's atoms 1.2 Å off its site, so its energy includes that rearrangement. The state at 4.4 Å isn't the lowest that was found. A structure with one of the film's atoms moved by over 1.5 Å lies 0.63 eV lower, in rev-vdW-DF2 on the structures' mesh, and such structures weren't sought for themselves.", "rev-vdW-DF2": -2.05, "RPBE": -2.1, "BEEF-vdW": -2.16, "r²SCAN+rVV10": -2.13}, {"member": "Si at 0.0 and 4.4 Å in CoSi(100)", "note": "At 0.0 Å the guest lies 1.0 Å off the site, beside or over the vacancy, rather than in it. The clean slab may be a magnet, as its test with spin gave no usable energy. The state at 3.0 Å may be a magnet, as its test with spin gave no usable energy.", "rev-vdW-DF2": -1.63, "RPBE": -1.72, "BEEF-vdW": -1.77, "r²SCAN+rVV10": -1.81}, {"member": "Si at 0.0 and 4.4 Å in tetragonal MoSi₂(112)", "note": "At 0.0 Å the guest lies 1.4 Å off the site, beside or over the vacancy, rather than in it. At 4.4 Å the guest lies 0.9 Å off the site, beside or over the vacancy, rather than in it. The state at 0.5 Å isn't the lowest that was found. A structure with one of the film's atoms moved by over 1.5 Å lies 1.40 eV lower, in rev-vdW-DF2 on the structures' mesh, and such structures weren't sought for themselves. The state at 2.5 Å isn't the lowest that was found. A structure with one of the film's atoms moved by over 1.5 Å lies 0.66 eV lower, in rev-vdW-DF2 on the structures' mesh, and such structures weren't sought for themselves.", "rev-vdW-DF2": -2.07, "RPBE": -2.21, "BEEF-vdW": -2.26, "r²SCAN+rVV10": -2.16}, {"member": "Si at 0.0 and 4.4 Å in tetragonal WSi₂(112)", "note": "At 0.0 Å the guest lies 2.1 Å off the site, beside or over the vacancy, rather than in it. At 4.4 Å the guest lies 2.1 Å off the site, beside or over the vacancy, rather than in it. The state at 2.5 Å isn't the lowest that was found. A structure with one of the film's atoms moved by over 1.5 Å lies 0.76 eV lower, in rev-vdW-DF2 on the structures' mesh, and such structures weren't sought for themselves.", "rev-vdW-DF2": -2.67, "RPBE": -2.82, "BEEF-vdW": -2.9, "r²SCAN+rVV10": -2.88}, {"member": "Si at 0.0 and 4.5 Å in IrSi(011)", "note": "At 4.5 Å the guest lies 0.9 Å off the site, beside or over the vacancy, rather than in it.", "rev-vdW-DF2": -1.47, "RPBE": -1.61, "BEEF-vdW": -1.59, "r²SCAN+rVV10": -1.57}, {"member": "Si at 0.0 and 4.5 Å in hexagonal MoSi₂(10-11)", "note": "At 0.0 Å the guest lies 1.6 Å off the site, beside or over the vacancy, rather than in it. At 4.5 Å the guest lies 1.1 Å off the site, beside or over the vacancy, rather than in it. The state at 0.6 Å isn't the lowest that was found.", "rev-vdW-DF2": -2.54, "RPBE": -2.73, "BEEF-vdW": -2.86, "r²SCAN+rVV10": -2.95}, {"member": "Si at 0.0 and 4.5 Å in tetragonal MoSi₂(110)", "note": "At 0.0 Å the guest lies 1.1 Å off the site, beside or over the vacancy, rather than in it. At 4.5 Å the guest lies 0.9 Å off the site, beside or over the vacancy, rather than in it.", "rev-vdW-DF2": -2.32, "RPBE": -2.47, "BEEF-vdW": -2.57, "r²SCAN+rVV10": -2.56}, {"member": "Si at 0.0 and 4.6 Å in C54-TiSi₂(131)", "note": "At 0.0 Å the guest lies 1.8 Å off the site, beside or over the vacancy, rather than in it. At 4.6 Å the guest lies 1.2 Å off the site, beside or over the vacancy, rather than in it. The state at 0.0 Å isn't the lowest that was found. A structure with one of the film's atoms moved by over 1.5 Å lies 0.18 eV lower, in rev-vdW-DF2 on the structures' mesh, and such structures weren't sought for themselves. The state at 0.5 Å isn't the lowest that was found. A structure with one of the film's atoms moved by over 1.5 Å lies 0.40 eV lower, in rev-vdW-DF2 on the structures' mesh, and such structures weren't sought for themselves.", "rev-vdW-DF2": -1.79, "RPBE": -1.98, "BEEF-vdW": -2.05, "r²SCAN+rVV10": -1.86}, {"member": "Si at 0.0 and 4.6 Å in NiSi₂(111)", "note": "At 0.0 Å the guest lies 0.9 Å off the site, beside or over the vacancy, rather than in it. At 4.6 Å the guest lies 1.2 Å off the site, beside or over the vacancy, rather than in it. The state at 1.4 Å isn't the lowest that was found. A structure with one of the film's atoms moved by over 1.5 Å lies 0.41 eV lower, in rev-vdW-DF2 on the structures' mesh, and such structures weren't sought for themselves.", "rev-vdW-DF2": -0.15, "RPBE": -0.27, "BEEF-vdW": -0.26, "r²SCAN+rVV10": -0.24}, {"member": "Si at 0.0 and 4.9 Å in NiSi(111)", "note": "At 0.0 Å the guest lies 2.4 Å off the site, beside or over the vacancy, rather than in it. The state at 2.5 Å isn't the lowest that was found. A structure with the guest over 2.4 Å from the site lies 0.58 eV lower, in rev-vdW-DF2 on the structures' mesh, and such structures weren't sought for themselves.", "rev-vdW-DF2": -2.38, "RPBE": -2.53, "BEEF-vdW": -2.51, "r²SCAN+rVV10": -2.54}, {"member": "Si at 0.0 and 5.0 Å in NiSi(010)", "note": "At 0.0 Å the guest lies 2.2 Å off the site, beside or over the vacancy, rather than in it. The state at 0.0 Å has one of the film's atoms 1.2 Å off its site, so its energy includes that rearrangement. The state at 0.0 Å isn't the lowest that was found. A structure with one of the film's atoms moved by over 1.5 Å lies 0.32 eV lower, in rev-vdW-DF2 on the structures' mesh, and such structures weren't sought for themselves. The state at 1.6 Å isn't the lowest that was found. A structure with one of the film's atoms moved by over 1.5 Å lies 0.33 eV lower, in rev-vdW-DF2 on the structures' mesh, and such structures weren't sought for themselves.", "rev-vdW-DF2": -1.66, "RPBE": -1.83, "BEEF-vdW": -1.77, "r²SCAN+rVV10": -1.83}, {"member": "Si at 0.0 and 5.0 Å in TiSi(210)", "rev-vdW-DF2": -0.65, "BEEF-vdW": -0.85, "r²SCAN+rVV10": -0.74}, {"member": "Si at 0.0 and 5.1 Å in PtSi(011)", "note": "At 0.0 Å the guest lies 2.2 Å off the site, beside or over the vacancy, rather than in it. At 5.1 Å the guest lies 2.2 Å off the site, beside or over the vacancy, rather than in it. The state at 1.9 Å isn't the lowest that was found. A structure with one of the film's atoms moved by over 1.5 Å lies 0.90 eV lower, in rev-vdW-DF2 on the structures' mesh, and such structures weren't sought for themselves. The state at 3.1 Å has one of the film's atoms 1.3 Å off its site, so its energy includes that rearrangement. The state at 3.1 Å isn't the lowest that was found. A structure with the guest over 2.4 Å from the site lies 0.32 eV lower, in rev-vdW-DF2 on the structures' mesh, and such structures weren't sought for themselves. The state at 5.1 Å has a whole plane of the film shifted sideways by 0.3 Å, so its energy may depend on the slab's size.", "rev-vdW-DF2": -0.49, "RPBE": -0.6, "BEEF-vdW": -0.43, "r²SCAN+rVV10": -0.46}, {"member": "Si at 0.0 and 5.1 Å in Ti₅Si₃(0001)", "rev-vdW-DF2": -2.34, "RPBE": -2.39, "BEEF-vdW": -2.41, "r²SCAN+rVV10": -2.47}, {"member": "Si at 0.0 and 5.4 Å in C49-TiSi₂(021)", "note": "At 0.0 Å the guest lies 2.0 Å off the site, beside or over the vacancy, rather than in it. At 5.4 Å the guest lies 1.9 Å off the site, beside or over the vacancy, rather than in it.", "rev-vdW-DF2": -2.15, "RPBE": -2.2, "BEEF-vdW": -2.28, "r²SCAN+rVV10": -2.29}, {"member": "Si at 0.0 and 5.6 Å in ZrSi₂(021)", "note": "At 0.0 Å the guest lies 2.1 Å off the site, beside or over the vacancy, rather than in it.", "rev-vdW-DF2": -1.94, "RPBE": -2.14, "BEEF-vdW": -2.08, "r²SCAN+rVV10": -2.09}, {"member": "Si at 0.4 and 5.4 Å in ScSi(010)", "note": "At 0.4 Å the guest lies 1.5 Å off the site, beside or over the vacancy, rather than in it. At 5.4 Å the guest lies 0.9 Å off the site, beside or over the vacancy, rather than in it. The state at 0.4 Å may be a magnet, as its test with spin gave no usable energy. The state at 0.4 Å has one of the film's atoms 1.5 Å off its site, so its energy includes that rearrangement. The state at 2.1 Å may be a magnet, as its test with spin gave no usable energy.", "rev-vdW-DF2": -0.54, "r²SCAN+rVV10": -0.55}, {"member": "Ta at 0.0 and 4.6 Å in Ta(110)", "note": "At 0.0 Å the guest lies 1.8 Å off the site, beside or over the vacancy, rather than in it. At 4.6 Å the guest lies 1.6 Å off the site, beside or over the vacancy, rather than in it. The state at 2.2 Å isn't the lowest that was found. A structure with one of the film's atoms moved by over 1.5 Å lies 1.45 eV lower, in rev-vdW-DF2 on the structures' mesh, and such structures weren't sought for themselves.", "rev-vdW-DF2": -1.27, "RPBE": -1.42, "BEEF-vdW": -1.53}, {"member": "Ta at 0.6 and 3.7 Å in ε-TaN(10-11)", "note": "At 0.6 Å the guest lies 2.1 Å off the site, beside or over the vacancy, rather than in it. At 3.7 Å the guest lies 1.9 Å off the site, beside or over the vacancy, rather than in it. The state at 0.6 Å isn't the lowest that was found. A structure with the guest over 2.4 Å from the site lies 1.99 eV lower, in rev-vdW-DF2 on the structures' mesh, and such structures weren't sought for themselves. The state at 0.9 Å isn't the lowest that was found. A structure with one of the film's atoms moved by over 1.5 Å lies 1.76 eV lower, in rev-vdW-DF2 on the structures' mesh, and such structures weren't sought for themselves. The state at 3.7 Å isn't the lowest that was found. A structure with one of the film's atoms moved by over 1.5 Å lies 2.69 eV lower, in rev-vdW-DF2 on the structures' mesh, and such structures weren't sought for themselves.", "rev-vdW-DF2": -3.83, "RPBE": -3.88, "BEEF-vdW": -3.91, "r²SCAN+rVV10": -3.91}, {"member": "Ta at 0.8 and 4.2 Å in TaSi₂(10-12)", "note": "At 0.8 Å the guest lies 1.6 Å off the site, beside or over the vacancy, rather than in it. At 4.2 Å the guest lies 1.4 Å off the site, beside or over the vacancy, rather than in it. The state at 0.8 Å has one of the film's atoms 1.4 Å off its site, so its energy includes that rearrangement. The state at 0.8 Å isn't the lowest that was found. A structure with one of the film's atoms moved by over 1.5 Å lies 0.74 eV lower, in rev-vdW-DF2 on the structures' mesh, and such structures weren't sought for themselves.", "rev-vdW-DF2": -1.83, "RPBE": -1.91, "BEEF-vdW": -2.06, "r²SCAN+rVV10": -2.05}, {"member": "Ta at 1.3 and 4.0 Å in Al₃Ta(110)", "note": "At 1.3 Å the guest lies 2.0 Å off the site, beside or over the vacancy, rather than in it. At 4.0 Å the guest lies 1.6 Å off the site, beside or over the vacancy, rather than in it.", "rev-vdW-DF2": 0.06, "RPBE": 0.07, "BEEF-vdW": -0.04, "r²SCAN+rVV10": 0.15}, {"member": "Ti at 0.0 and 4.5 Å in Ti(0001)", "note": "At 0.0 Å the guest lies 1.9 Å off the site, beside or over the vacancy, rather than in it. At 4.5 Å the guest lies 2.1 Å off the site, beside or over the vacancy, rather than in it. The clean slab is 0.02 eV lower with spin in rev-vdW-DF2, with a moment of 5.1 μB. Every method's energy includes that gain, and the structure wasn't relaxed with it. The state at 2.2 Å isn't the lowest that was found. A structure with one of the film's atoms moved by over 1.5 Å lies 1.89 eV lower, in rev-vdW-DF2 on the structures' mesh, and such structures weren't sought for themselves.", "rev-vdW-DF2": -1.18, "RPBE": -1.22, "BEEF-vdW": -1.32, "r²SCAN+rVV10": -1.45}, {"member": "Ti at 0.0 and 4.6 Å in C54-TiSi₂(131)", "note": "At 0.0 Å the guest lies 1.3 Å off the site, beside or over the vacancy, rather than in it. At 4.6 Å the guest lies 1.4 Å off the site, beside or over the vacancy, rather than in it. The state at 0.0 Å isn't the lowest that was found. A structure with the guest over 2.4 Å from the site lies 0.49 eV lower, in rev-vdW-DF2 on the structures' mesh, and such structures weren't sought for themselves. The state at 0.6 Å isn't the lowest that was found. A structure with the guest over 2.4 Å from the site lies 0.66 eV lower, in rev-vdW-DF2 on the structures' mesh, and such structures weren't sought for themselves.", "rev-vdW-DF2": -2.55, "RPBE": -2.46, "BEEF-vdW": -2.59, "r²SCAN+rVV10": -2.6}, {"member": "Ti at 0.2 and 4.2 Å in TiN(100)", "note": "At 0.2 Å the guest lies 1.2 Å off the site, beside or over the vacancy, rather than in it. At 4.2 Å the guest lies 1.3 Å off the site, beside or over the vacancy, rather than in it. The state at 0.2 Å isn't the lowest that was found. A structure with the guest over 2.4 Å from the site lies 1.47 eV lower, in rev-vdW-DF2 on the structures' mesh, and such structures weren't sought for themselves. The state at 4.2 Å may be a magnet, as its test with spin gave no usable energy.", "rev-vdW-DF2": -0.83, "RPBE": -0.82, "BEEF-vdW": -0.83, "r²SCAN+rVV10": -0.79}, {"member": "Ti at 0.2 and 5.1 Å in Ti₅Si₃(0001)", "note": "At 0.2 Å the guest lies 2.3 Å off the site, beside or over the vacancy, rather than in it. At 5.1 Å the guest lies 2.4 Å off the site, beside or over the vacancy, rather than in it. The state at 1.1 Å wasn't fully relaxed, and has a force of 0.05 eV/Å. The state at 1.1 Å has a whole plane of the film shifted sideways by 0.3 Å, so its energy may depend on the slab's size.", "rev-vdW-DF2": -1.72, "RPBE": -1.62, "BEEF-vdW": -1.79, "r²SCAN+rVV10": -1.8}, {"member": "Ti at 0.4 and 5.1 Å in TiSi(210)", "note": "At 0.4 Å the guest lies 1.6 Å off the site, beside or over the vacancy, rather than in it. At 5.1 Å the guest lies 1.7 Å off the site, beside or over the vacancy, rather than in it.", "rev-vdW-DF2": -1.13, "RPBE": -1.04, "BEEF-vdW": -1.14, "r²SCAN+rVV10": -1.14}, {"member": "Ti at 1.0 and 4.5 Å in C49-TiSi₂(021)", "note": "At 1.0 Å the guest lies 2.3 Å off the site, beside or over the vacancy, rather than in it. At 4.5 Å the guest lies 1.8 Å off the site, beside or over the vacancy, rather than in it. The state at 1.0 Å isn't the lowest that was found. A structure with one of the film's atoms moved by over 1.5 Å lies 0.06 eV lower, in rev-vdW-DF2 on the structures' mesh, and such structures weren't sought for themselves. The state at 1.3 Å has one of the film's atoms 1.3 Å off its site, so its energy includes that rearrangement.", "rev-vdW-DF2": -1.36, "RPBE": -1.35, "BEEF-vdW": -1.5, "r²SCAN+rVV10": -1.31}, {"member": "Ti at 1.0 and 4.7 Å in C54-TiSi₂(111)", "note": "At 1.0 Å the guest lies 2.2 Å off the site, beside or over the vacancy, rather than in it. At 4.7 Å the guest lies 1.8 Å off the site, beside or over the vacancy, rather than in it. The state at 1.8 Å isn't the lowest that was found. A structure with the guest over 2.4 Å from the site lies 1.57 eV lower, in rev-vdW-DF2 on the structures' mesh, and such structures weren't sought for themselves.", "rev-vdW-DF2": -2.11, "RPBE": -2.11, "BEEF-vdW": -2.28, "r²SCAN+rVV10": -2.15}, {"member": "Ti at 1.3 and 4.0 Å in Al₃Ti(110)", "note": "At 1.3 Å the guest lies 1.9 Å off the site, beside or over the vacancy, rather than in it. At 4.0 Å the guest lies 1.8 Å off the site, beside or over the vacancy, rather than in it. The state at 1.3 Å isn't the lowest that was found. A structure with one of the film's atoms moved by over 1.5 Å lies 0.23 eV lower, in rev-vdW-DF2 on the structures' mesh, and such structures weren't sought for themselves.", "rev-vdW-DF2": 0.01, "RPBE": 0.12, "BEEF-vdW": 0.0, "r²SCAN+rVV10": 0.11}, {"member": "Ti at 1.3 and 4.2 Å in γ-TiAl(110)", "note": "At 1.3 Å the guest lies 1.9 Å off the site, beside or over the vacancy, rather than in it. At 4.2 Å the guest lies 1.9 Å off the site, beside or over the vacancy, rather than in it.", "rev-vdW-DF2": 0.15, "RPBE": 0.27, "BEEF-vdW": 0.16, "r²SCAN+rVV10": 0.28}, {"member": "W at 0.0 and 4.4 Å in W(110)", "note": "At 0.0 Å the guest lies 1.4 Å off the site, beside or over the vacancy, rather than in it. At 4.4 Å the guest lies 1.4 Å off the site, beside or over the vacancy, rather than in it. The state at 0.0 Å isn't the lowest that was found. A structure with the guest over 2.4 Å from the site lies 0.60 eV lower, in rev-vdW-DF2 on the structures' mesh, and such structures weren't sought for themselves.", "rev-vdW-DF2": -2.15, "RPBE": -2.23, "BEEF-vdW": -2.4, "r²SCAN+rVV10": -2.4}, {"member": "W at 0.0 and 4.6 Å in W(100)", "note": "At 0.0 Å the guest lies 1.1 Å off the site, beside or over the vacancy, rather than in it. At 4.6 Å the guest lies 1.5 Å off the site, beside or over the vacancy, rather than in it. The state at 0.0 Å isn't the lowest that was found. A structure with the guest over 2.4 Å from the site lies 1.02 eV lower, in rev-vdW-DF2 on the structures' mesh, and such structures weren't sought for themselves. The state at 1.5 Å isn't the lowest that was found. A structure with one of the film's atoms moved by over 1.5 Å lies 1.54 eV lower, in rev-vdW-DF2 on the structures' mesh, and such structures weren't sought for themselves.", "rev-vdW-DF2": -3.16, "RPBE": -3.13, "BEEF-vdW": -3.34, "r²SCAN+rVV10": -3.51}, {"member": "W at 1.2 and 5.1 Å in tetragonal WSi₂(112)", "note": "At 1.2 Å the guest lies 1.6 Å off the site, beside or over the vacancy, rather than in it. At 5.1 Å the guest lies 1.2 Å off the site, beside or over the vacancy, rather than in it. The state at 3.1 Å isn't the lowest that was found. A structure with one of the film's atoms moved by over 1.5 Å lies 0.05 eV lower, in rev-vdW-DF2 on the structures' mesh, and such structures weren't sought for themselves.", "rev-vdW-DF2": -2.05, "RPBE": -2.06, "BEEF-vdW": -2.25, "r²SCAN+rVV10": -2.17}, {"member": "Zr at 1.1 and 4.6 Å in ZrSi₂(021)", "note": "At 1.1 Å the guest lies 2.4 Å off the site, beside or over the vacancy, rather than in it. At 4.6 Å the guest lies 1.8 Å off the site, beside or over the vacancy, rather than in it. The state at 1.1 Å isn't the lowest that was found. A structure with one of the film's atoms moved by over 1.5 Å lies 0.33 eV lower, in rev-vdW-DF2 on the structures' mesh, and such structures weren't sought for themselves.", "rev-vdW-DF2": -1.17, "RPBE": -1.18, "BEEF-vdW": -1.26}]}]}